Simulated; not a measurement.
{"series": "Oxygen vacancies in amorphous oxides with In:Ga:M = 1:1:1", "what_changes": "the cation M, with the O that keeps every cation fully oxidised, and the cells' size and rate of cooling where the members' names differ in them. Size alone can do as much as a cation, since In-rich cells of 60 metal atoms quenched 2 to 3% denser than those of 72. Films of In, Ga and Zn alone, but for In₂O₃ in its smaller cells, were quenched by another version of the learned potential", "about": "These values are gathered from the members' own records, and the series may have further members that aren't given here. A pair of members is compared in the methods that have both. The methods disagree on it if two put it in opposite orders, each by more than any stated margin, and it's otherwise too close to tell if one is within that margin. Signs are counted likewise. A percentage is null where the mean size is within the margin. Agreement between methods doesn't show that they're right.", "quantities": [{"quantity": "the share of sites that aren't at charge +2 with the Fermi level at the conduction edge, before any hop, in %", "methods_and_checks": [{"for": ["In:Ga:Mg = 1:1:1, in cells of 154 atoms, cooled at 30 K/ps", "In:Ga:Sn = 1:1:1, in cells of 152 atoms, cooled at 30 K/ps"], "about": "Plane-wave PAW DFT, in periodic amorphous cells of 52 to 72 metal atoms that a learned potential quenched and r²SCAN relaxed. r²SCAN found the structures, and the hybrids are single points there. DD-PBE0 has 1/ε∞ of exact exchange, and HISS is a double range-separated hybrid. \"HSE06, relaxed\" is no single point, but has each structure converged again in HSE06. At each charge DFT relaxed starting structures about the site, and for a full shell that stayed there a learned potential proposed more. The lowest form at the site was taken, which needn't be the lowest in the cell. Where hops were searched, it then settled, step by step, into any lower minimum that it reaches with its electrons kept, either over less than 0.2 eV or, if that minimum is no hop away, by a way no higher than its lowest hop. Values are for the settled form unless they say otherwise. A vacancy lies at that O site of the perfect film which is left over when all O are matched to those by the least movement, so it can move while trapped electrons stay on some of the same metals. An ionised one often settles at another site, and its main level then includes that move. Annealing, which wasn't done, would let an ionised one find lower sites and the glass close up further about it, and so raise its levels. Where no other start held two electrons, some moved metals or an O by 1 to 3 Å to make room for them, and how fast such a form arises is unknown. A formation energy has the Fermi level at the conduction edge, counts O from ½O₂ and H from ½H₂ at rest, and has Kumagai and Oba's correction for a charge's images. A level (q/q′) is the Fermi level at which those charges tie. Levels are counted from the same method's conduction edge in the perfect cell, with its atoms at rest, so a negative one is in the gap and a positive one in the band. A site that traps nothing in r²SCAN counts as a donor in the hybrids too, in which no search was made. A random sample of defects was repeated, across some tens of amorphous oxides of In or Sn with various other cations. From each method's conduction edge, 136 levels lay on average 0.53 eV higher in r²SCAN than in the RPA with G₀W₀'s edge, and 0.38 higher in HSE06 (20 and 14% of G₀W₀'s gap). DD-PBE0's and HISS's differed from the RPA's by 2 and 4% of it (root mean squares), though their gaps are 19 and 23% wider. None of those was a one-electron level, or that of a hydroxyl's own search. Shallow forms may ionise in a larger cell. Nothing that this method gives for defects in this film has been checked against measurements. Against six measured amorphous oxides with Sn or Mg, HSE06's gaps were on average 31% too narrow, and HISS's and DD-PBE0's 12 and 15% off (root mean squares). What follows is of the same method in oxides of In, Ga and Zn alone. We found no measured thermodynamic level or formation energy of this defect in an amorphous film, so those and their trends with composition are unchecked. In crystalline ZnO, each method makes the vacancy deep, with no stable +1 charge, as is observed. Its filled level's depth there was 32% (1.0 eV) less than its absorption peak's energy in HSE06, which misses our bar of 0.8 eV, and 9 to 11% less in DD-PBE0 and HISS. With no bar set, 53 neutral vacancies' filled levels in amorphous InGaZnO₄ were compared with the mean optical depths of states in two sorts of transistor, which were put down to vacancies only by comparison with DFT. On average HSE06's were 17 and 31% too shallow, DD-PBE0's 36 and 13% too deep, and HISS's within 15%. HSE06's gap of amorphous InGaZnO₄ is 21% under measured ones, and DD-PBE0's and HISS's are 8 to 9% over."}, {"for": ["In:Ga:Zn = 1:1:1, in cells of 168 atoms, cooled at 10 K/ps"], "about": "Plane-wave PAW DFT, in periodic amorphous cells of about 72 metal atoms that a learned potential quenched and r²SCAN relaxed. r²SCAN found the structures, and the hybrids are single points there. DD-PBE0 has 1/ε∞ of exact exchange, and HISS is a double range-separated hybrid. \"HSE06, relaxed\" is no single point, but has each structure converged again in HSE06. At each charge DFT relaxed starting structures about the site, and for a full shell that stayed there a learned potential proposed more. The lowest form at the site was taken, which needn't be the lowest in the cell. Where hops were searched, it then settled, step by step, into any lower minimum that it reaches with its electrons kept, either over less than 0.2 eV or, if that minimum is no hop away, by a way no higher than its lowest hop. Values are for the settled form unless they say otherwise. A vacancy lies at that O site of the perfect film which is left over when all O are matched to those by the least movement, so it can move while trapped electrons stay on some of the same metals. An ionised one often settles at another site, and its main level then includes that move. Annealing, which wasn't done, would let an ionised one find lower sites and the glass close up further about it, and so raise its levels. A formation energy has the Fermi level at the conduction edge, counts O from ½O₂ and H from ½H₂ at rest, and has Kumagai and Oba's correction for a charge's images. A level (q/q′) is the Fermi level at which those charges tie. Levels are counted from the same method's conduction edge in the perfect cell, with its atoms at rest, so a negative one is in the gap and a positive one in the band. A site that traps nothing in r²SCAN counts as a donor in the hybrids too, in which no search was made. From each method's conduction edge, 29 levels lay on average 0.57 eV higher in r²SCAN than in the RPA with G₀W₀'s edge, and 0.40 higher in HSE06 (19 and 14% of G₀W₀'s gap). DD-PBE0's and HISS's differed from the RPA's by 2 and 5% of it (root mean squares), though their gaps are 17% wider. In a larger sample r²SCAN's offset from the RPA was about 60% greater in Ga₂O₃ than in In-rich films, and HSE06's 35% (from seven and eight levels), so both probably understate a fall in levels with Ga. Shallow forms may ionise in a larger cell, and are commonest in films with little Ga. We found no measured thermodynamic level or formation energy of this defect in an amorphous film, so those and their trends with composition are unchecked. In crystalline ZnO, each method makes the vacancy deep, with no stable +1 charge, as is observed. Its filled level's depth there was 32% (1.0 eV) less than its absorption peak's energy in HSE06, which misses our bar of 0.8 eV, and 9 to 11% less in DD-PBE0 and HISS. With no bar set, 53 neutral vacancies' filled levels in amorphous InGaZnO₄ were compared with the mean optical depths of states in two sorts of transistor, which were put down to vacancies only by comparison with DFT. On average HSE06's were 17 and 31% too shallow, DD-PBE0's 36 and 13% too deep, and HISS's within 15%. HSE06's gap of amorphous InGaZnO₄ is 21% under measured ones, and DD-PBE0's and HISS's are 8 to 9% over."}], "members": [{"member": "In:Ga:Mg = 1:1:1, in cells of 154 atoms, cooled at 30 K/ps", "note": "Of 24 sites.", "r²SCAN": 62.0, "HSE06": 92.0, "DD-PBE0": 100.0, "HISS": 96.0}, {"member": "In:Ga:Zn = 1:1:1, in cells of 168 atoms, cooled at 10 K/ps", "note": "Of 64 sites.", "r²SCAN": 14.0, "HSE06": 34.0, "DD-PBE0": 73.0, "HISS": 59.0}, {"member": "In:Ga:Sn = 1:1:1, in cells of 152 atoms, cooled at 30 K/ps", "note": "Of 12 sites.", "r²SCAN": 17.0, "HSE06": 25.0, "DD-PBE0": 42.0}]}, {"quantity": "the mean over sites of the level (+2/0) from the conduction edge, in eV", "methods_and_checks": [{"for": ["In:Ga:Mg = 1:1:1, in cells of 154 atoms, cooled at 30 K/ps", "In:Ga:Sn = 1:1:1, in cells of 152 atoms, cooled at 30 K/ps"], "about": "Plane-wave PAW DFT, in periodic amorphous cells of 52 to 72 metal atoms that a learned potential quenched and r²SCAN relaxed. r²SCAN found the structures, and the hybrids are single points there. DD-PBE0 has 1/ε∞ of exact exchange, and HISS is a double range-separated hybrid. \"HSE06, relaxed\" is no single point, but has each structure converged again in HSE06. At each charge DFT relaxed starting structures about the site, and for a full shell that stayed there a learned potential proposed more. The lowest form at the site was taken, which needn't be the lowest in the cell. Where hops were searched, it then settled, step by step, into any lower minimum that it reaches with its electrons kept, either over less than 0.2 eV or, if that minimum is no hop away, by a way no higher than its lowest hop. Values are for the settled form unless they say otherwise. A vacancy lies at that O site of the perfect film which is left over when all O are matched to those by the least movement, so it can move while trapped electrons stay on some of the same metals. An ionised one often settles at another site, and its main level then includes that move. Annealing, which wasn't done, would let an ionised one find lower sites and the glass close up further about it, and so raise its levels. Where no other start held two electrons, some moved metals or an O by 1 to 3 Å to make room for them, and how fast such a form arises is unknown. A formation energy has the Fermi level at the conduction edge, counts O from ½O₂ and H from ½H₂ at rest, and has Kumagai and Oba's correction for a charge's images. A level (q/q′) is the Fermi level at which those charges tie. Levels are counted from the same method's conduction edge in the perfect cell, with its atoms at rest, so a negative one is in the gap and a positive one in the band. A site that has no such form, as one that traps nothing, has no value. Two sites of a cell that give the same values, as where they lead to one form, count once. The methods share their sites, so they can agree on a difference that is only the sites' scatter, and the margin is only about one standard error of a difference. A random sample of defects was repeated, across some tens of amorphous oxides of In or Sn with various other cations. From each method's conduction edge, 136 levels lay on average 0.53 eV higher in r²SCAN than in the RPA with G₀W₀'s edge, and 0.38 higher in HSE06 (20 and 14% of G₀W₀'s gap). DD-PBE0's and HISS's differed from the RPA's by 2 and 4% of it (root mean squares), though their gaps are 19 and 23% wider. None of those was a one-electron level, or that of a hydroxyl's own search. Shallow forms may ionise in a larger cell. Nothing that this method gives for defects in this film has been checked against measurements. Against six measured amorphous oxides with Sn or Mg, HSE06's gaps were on average 31% too narrow, and HISS's and DD-PBE0's 12 and 15% off (root mean squares). What follows is of the same method in oxides of In, Ga and Zn alone. We found no measured thermodynamic level or formation energy of this defect in an amorphous film, so those and their trends with composition are unchecked. In crystalline ZnO, each method makes the vacancy deep, with no stable +1 charge, as is observed. Its filled level's depth there was 32% (1.0 eV) less than its absorption peak's energy in HSE06, which misses our bar of 0.8 eV, and 9 to 11% less in DD-PBE0 and HISS. With no bar set, 53 neutral vacancies' filled levels in amorphous InGaZnO₄ were compared with the mean optical depths of states in two sorts of transistor, which were put down to vacancies only by comparison with DFT. On average HSE06's were 17 and 31% too shallow, DD-PBE0's 36 and 13% too deep, and HISS's within 15%. HSE06's gap of amorphous InGaZnO₄ is 21% under measured ones, and DD-PBE0's and HISS's are 8 to 9% over."}, {"for": ["In:Ga:Zn = 1:1:1, in cells of 168 atoms, cooled at 10 K/ps"], "about": "Plane-wave PAW DFT, in periodic amorphous cells of about 72 metal atoms that a learned potential quenched and r²SCAN relaxed. r²SCAN found the structures, and the hybrids are single points there. DD-PBE0 has 1/ε∞ of exact exchange, and HISS is a double range-separated hybrid. \"HSE06, relaxed\" is no single point, but has each structure converged again in HSE06. At each charge DFT relaxed starting structures about the site, and for a full shell that stayed there a learned potential proposed more. The lowest form at the site was taken, which needn't be the lowest in the cell. Where hops were searched, it then settled, step by step, into any lower minimum that it reaches with its electrons kept, either over less than 0.2 eV or, if that minimum is no hop away, by a way no higher than its lowest hop. Values are for the settled form unless they say otherwise. A vacancy lies at that O site of the perfect film which is left over when all O are matched to those by the least movement, so it can move while trapped electrons stay on some of the same metals. An ionised one often settles at another site, and its main level then includes that move. Annealing, which wasn't done, would let an ionised one find lower sites and the glass close up further about it, and so raise its levels. A formation energy has the Fermi level at the conduction edge, counts O from ½O₂ and H from ½H₂ at rest, and has Kumagai and Oba's correction for a charge's images. A level (q/q′) is the Fermi level at which those charges tie. Levels are counted from the same method's conduction edge in the perfect cell, with its atoms at rest, so a negative one is in the gap and a positive one in the band. A site that has no such form, as one that traps nothing, has no value. Two sites of a cell that give the same values, as where they lead to one form, count once. The methods share their sites, so they can agree on a difference that is only the sites' scatter, and the margin is only about one standard error of a difference. From each method's conduction edge, 29 levels lay on average 0.57 eV higher in r²SCAN than in the RPA with G₀W₀'s edge, and 0.40 higher in HSE06 (19 and 14% of G₀W₀'s gap). DD-PBE0's and HISS's differed from the RPA's by 2 and 5% of it (root mean squares), though their gaps are 17% wider. In a larger sample r²SCAN's offset from the RPA was about 60% greater in Ga₂O₃ than in In-rich films, and HSE06's 35% (from seven and eight levels), so both probably understate a fall in levels with Ga. Shallow forms may ionise in a larger cell, and are commonest in films with little Ga. We found no measured thermodynamic level or formation energy of this defect in an amorphous film, so those and their trends with composition are unchecked. In crystalline ZnO, each method makes the vacancy deep, with no stable +1 charge, as is observed. Its filled level's depth there was 32% (1.0 eV) less than its absorption peak's energy in HSE06, which misses our bar of 0.8 eV, and 9 to 11% less in DD-PBE0 and HISS. With no bar set, 53 neutral vacancies' filled levels in amorphous InGaZnO₄ were compared with the mean optical depths of states in two sorts of transistor, which were put down to vacancies only by comparison with DFT. On average HSE06's were 17 and 31% too shallow, DD-PBE0's 36 and 13% too deep, and HISS's within 15%. HSE06's gap of amorphous InGaZnO₄ is 21% under measured ones, and DD-PBE0's and HISS's are 8 to 9% over."}], "members": [{"member": "In:Ga:Mg = 1:1:1, in cells of 154 atoms, cooled at 30 K/ps", "note": "Over 24 of 24 sites, with a standard error of about 0.07. At 2 of the film's sites the form at charge 0 lies over 1 eV above another trap that its search found, and such sites raise the mean.", "r²SCAN": -0.13, "HSE06": -0.33, "DD-PBE0": -0.81, "HISS": -0.64, "HSE06, relaxed": -0.37}, {"member": "In:Ga:Zn = 1:1:1, in cells of 168 atoms, cooled at 10 K/ps", "note": "Over 64 of 64 sites, with a standard error of about 0.04. At 6 of those 64 sites it rests on a form that is shallow in r²SCAN, with a filled level over the conduction edge or within 0.3 eV of it, and half or more of such forms ionised in a larger cell.", "r²SCAN": 0.36, "HSE06": 0.16, "DD-PBE0": -0.23, "HISS": -0.13, "HSE06, relaxed": 0.13}, {"member": "In:Ga:Sn = 1:1:1, in cells of 152 atoms, cooled at 30 K/ps", "note": "Over 11 of 12 sites, with a standard error of about 0.14. At 1 of those 11 sites it rests on a form that is shallow in r²SCAN, with a filled level over the conduction edge or within 0.3 eV of it, and half or more of such forms ionised in a larger cell of an In–Ga–Zn oxide.", "r²SCAN": 0.53, "HSE06": 0.37, "DD-PBE0": 0.0, "HISS": 0.05, "HSE06, relaxed": 0.32}], "agreement": {"margin": 0.19, "all methods": {"on_each_member's_sign": {"agree": 0, "disagree": 1, "too_close_to_tell": 2}, "on_each_pair's_order": {"agree": 2, "disagree": 0, "too_close_to_tell": 1}}, "HSE06 against r²SCAN": {"on_each_member's_sign": {"agree": 1, "disagree": 0, "too_close_to_tell": 2}, "on_each_pair's_order": {"agree": 2, "disagree": 0, "too_close_to_tell": 1}, "mean_difference": -0.187, "mean_absolute_difference_as_percent_of_the_mean_size": 54.9, "mean_absolute_difference_in_changes_between_members_as_percent_of_their_mean_size": 6.1}, "DD-PBE0 against r²SCAN": {"on_each_member's_sign": {"agree": 0, "disagree": 1, "too_close_to_tell": 2}, "on_each_pair's_order": {"agree": 2, "disagree": 0, "too_close_to_tell": 1}, "mean_difference": -0.6, "mean_absolute_difference_as_percent_of_the_mean_size": 176.5, "mean_absolute_difference_in_changes_between_members_as_percent_of_their_mean_size": 22.7}, "HISS against r²SCAN": {"on_each_member's_sign": {"agree": 0, "disagree": 0, "too_close_to_tell": 3}, "on_each_pair's_order": {"agree": 2, "disagree": 0, "too_close_to_tell": 1}, "mean_difference": -0.493, "mean_absolute_difference_as_percent_of_the_mean_size": 145.1, "mean_absolute_difference_in_changes_between_members_as_percent_of_their_mean_size": 4.5}, "HSE06, relaxed against r²SCAN": {"on_each_member's_sign": {"agree": 1, "disagree": 0, "too_close_to_tell": 2}, "on_each_pair's_order": {"agree": 2, "disagree": 0, "too_close_to_tell": 1}, "mean_difference": -0.227, "mean_absolute_difference_as_percent_of_the_mean_size": 66.7, "mean_absolute_difference_in_changes_between_members_as_percent_of_their_mean_size": 4.5}}}, {"quantity": "the mean over sites of the level (+2/0) from the conduction edge once each charge has made the most downhill of its lowest few hops, if any, in eV", "methods_and_checks": [{"for": ["In:Ga:Mg = 1:1:1, in cells of 154 atoms, cooled at 30 K/ps", "In:Ga:Sn = 1:1:1, in cells of 152 atoms, cooled at 30 K/ps"], "about": "Plane-wave PAW DFT, in periodic amorphous cells of 52 to 72 metal atoms that a learned potential quenched and r²SCAN relaxed. r²SCAN found the structures, and the hybrids are single points there. DD-PBE0 has 1/ε∞ of exact exchange, and HISS is a double range-separated hybrid. \"HSE06, relaxed\" is no single point, but has each structure converged again in HSE06. At each charge DFT relaxed starting structures about the site, and for a full shell that stayed there a learned potential proposed more. The lowest form at the site was taken, which needn't be the lowest in the cell. Where hops were searched, it then settled, step by step, into any lower minimum that it reaches with its electrons kept, either over less than 0.2 eV or, if that minimum is no hop away, by a way no higher than its lowest hop. Values are for the settled form unless they say otherwise. A vacancy lies at that O site of the perfect film which is left over when all O are matched to those by the least movement, so it can move while trapped electrons stay on some of the same metals. An ionised one often settles at another site, and its main level then includes that move. Annealing, which wasn't done, would let an ionised one find lower sites and the glass close up further about it, and so raise its levels. Where no other start held two electrons, some moved metals or an O by 1 to 3 Å to make room for them, and how fast such a form arises is unknown. A formation energy has the Fermi level at the conduction edge, counts O from ½O₂ and H from ½H₂ at rest, and has Kumagai and Oba's correction for a charge's images. A level (q/q′) is the Fermi level at which those charges tie. Levels are counted from the same method's conduction edge in the perfect cell, with its atoms at rest, so a negative one is in the gap and a positive one in the band. A site that has no such form, as one that traps nothing, has no value. Two sites of a cell that give the same values, as where they lead to one form, count once. The methods share their sites, so they can agree on a difference that is only the sites' scatter, and the margin is only about one standard error of a difference. A random sample of defects was repeated, across some tens of amorphous oxides of In or Sn with various other cations. From each method's conduction edge, 136 levels lay on average 0.53 eV higher in r²SCAN than in the RPA with G₀W₀'s edge, and 0.38 higher in HSE06 (20 and 14% of G₀W₀'s gap). DD-PBE0's and HISS's differed from the RPA's by 2 and 4% of it (root mean squares), though their gaps are 19 and 23% wider. None of those was a one-electron level, or that of a hydroxyl's own search. Shallow forms may ionise in a larger cell. Nothing that this method gives for defects in this film has been checked against measurements. Against six measured amorphous oxides with Sn or Mg, HSE06's gaps were on average 31% too narrow, and HISS's and DD-PBE0's 12 and 15% off (root mean squares). What follows is of the same method in oxides of In, Ga and Zn alone. We found no measured thermodynamic level or formation energy of this defect in an amorphous film, so those and their trends with composition are unchecked. In crystalline ZnO, each method makes the vacancy deep, with no stable +1 charge, as is observed. Its filled level's depth there was 32% (1.0 eV) less than its absorption peak's energy in HSE06, which misses our bar of 0.8 eV, and 9 to 11% less in DD-PBE0 and HISS. With no bar set, 53 neutral vacancies' filled levels in amorphous InGaZnO₄ were compared with the mean optical depths of states in two sorts of transistor, which were put down to vacancies only by comparison with DFT. On average HSE06's were 17 and 31% too shallow, DD-PBE0's 36 and 13% too deep, and HISS's within 15%. HSE06's gap of amorphous InGaZnO₄ is 21% under measured ones, and DD-PBE0's and HISS's are 8 to 9% over."}, {"for": ["In:Ga:Zn = 1:1:1, in cells of 168 atoms, cooled at 10 K/ps"], "about": "Plane-wave PAW DFT, in periodic amorphous cells of about 72 metal atoms that a learned potential quenched and r²SCAN relaxed. r²SCAN found the structures, and the hybrids are single points there. DD-PBE0 has 1/ε∞ of exact exchange, and HISS is a double range-separated hybrid. \"HSE06, relaxed\" is no single point, but has each structure converged again in HSE06. At each charge DFT relaxed starting structures about the site, and for a full shell that stayed there a learned potential proposed more. The lowest form at the site was taken, which needn't be the lowest in the cell. Where hops were searched, it then settled, step by step, into any lower minimum that it reaches with its electrons kept, either over less than 0.2 eV or, if that minimum is no hop away, by a way no higher than its lowest hop. Values are for the settled form unless they say otherwise. A vacancy lies at that O site of the perfect film which is left over when all O are matched to those by the least movement, so it can move while trapped electrons stay on some of the same metals. An ionised one often settles at another site, and its main level then includes that move. Annealing, which wasn't done, would let an ionised one find lower sites and the glass close up further about it, and so raise its levels. A formation energy has the Fermi level at the conduction edge, counts O from ½O₂ and H from ½H₂ at rest, and has Kumagai and Oba's correction for a charge's images. A level (q/q′) is the Fermi level at which those charges tie. Levels are counted from the same method's conduction edge in the perfect cell, with its atoms at rest, so a negative one is in the gap and a positive one in the band. A site that has no such form, as one that traps nothing, has no value. Two sites of a cell that give the same values, as where they lead to one form, count once. The methods share their sites, so they can agree on a difference that is only the sites' scatter, and the margin is only about one standard error of a difference. From each method's conduction edge, 29 levels lay on average 0.57 eV higher in r²SCAN than in the RPA with G₀W₀'s edge, and 0.40 higher in HSE06 (19 and 14% of G₀W₀'s gap). DD-PBE0's and HISS's differed from the RPA's by 2 and 5% of it (root mean squares), though their gaps are 17% wider. In a larger sample r²SCAN's offset from the RPA was about 60% greater in Ga₂O₃ than in In-rich films, and HSE06's 35% (from seven and eight levels), so both probably understate a fall in levels with Ga. Shallow forms may ionise in a larger cell, and are commonest in films with little Ga. We found no measured thermodynamic level or formation energy of this defect in an amorphous film, so those and their trends with composition are unchecked. In crystalline ZnO, each method makes the vacancy deep, with no stable +1 charge, as is observed. Its filled level's depth there was 32% (1.0 eV) less than its absorption peak's energy in HSE06, which misses our bar of 0.8 eV, and 9 to 11% less in DD-PBE0 and HISS. With no bar set, 53 neutral vacancies' filled levels in amorphous InGaZnO₄ were compared with the mean optical depths of states in two sorts of transistor, which were put down to vacancies only by comparison with DFT. On average HSE06's were 17 and 31% too shallow, DD-PBE0's 36 and 13% too deep, and HISS's within 15%. HSE06's gap of amorphous InGaZnO₄ is 21% under measured ones, and DD-PBE0's and HISS's are 8 to 9% over."}], "members": [{"member": "In:Ga:Mg = 1:1:1, in cells of 154 atoms, cooled at 30 K/ps", "note": "Over 24 of 24 sites, with a standard error of about 0.05. At 2 of the film's sites the form at charge 0 lies over 1 eV above another trap that its search found, and such sites raise the mean.", "r²SCAN": -0.02, "HSE06": -0.21, "DD-PBE0": -0.69, "HISS": -0.51, "HSE06, relaxed": -0.25}, {"member": "In:Ga:Zn = 1:1:1, in cells of 168 atoms, cooled at 10 K/ps", "note": "Over 60 of 64 sites, with a standard error of about 0.04. At 4 of those 60 sites it rests on a form that is shallow in r²SCAN, with a filled level over the conduction edge or within 0.3 eV of it, and half or more of such forms ionised in a larger cell.", "r²SCAN": 0.47, "HSE06": 0.27, "DD-PBE0": -0.13, "HISS": -0.04, "HSE06, relaxed": 0.24}, {"member": "In:Ga:Sn = 1:1:1, in cells of 152 atoms, cooled at 30 K/ps", "note": "Over 10 of 12 sites, with a standard error of about 0.14. At 1 of those 10 sites it rests on a form that is shallow in r²SCAN, with a filled level over the conduction edge or within 0.3 eV of it, and half or more of such forms ionised in a larger cell of an In–Ga–Zn oxide.", "r²SCAN": 0.53, "HSE06": 0.38, "DD-PBE0": 0.01, "HISS": 0.07, "HSE06, relaxed": 0.33}], "agreement": {"margin": 0.2, "all methods": {"on_each_member's_sign": {"agree": 0, "disagree": 0, "too_close_to_tell": 3}, "on_each_pair's_order": {"agree": 2, "disagree": 0, "too_close_to_tell": 1}}, "HSE06 against r²SCAN": {"on_each_member's_sign": {"agree": 2, "disagree": 0, "too_close_to_tell": 1}, "on_each_pair's_order": {"agree": 2, "disagree": 0, "too_close_to_tell": 1}, "mean_difference": -0.18, "mean_absolute_difference_as_percent_of_the_mean_size": 52.9, "mean_absolute_difference_in_changes_between_members_as_percent_of_their_mean_size": 9.1}, "DD-PBE0 against r²SCAN": {"on_each_member's_sign": {"agree": 0, "disagree": 0, "too_close_to_tell": 3}, "on_each_pair's_order": {"agree": 2, "disagree": 0, "too_close_to_tell": 1}, "mean_difference": -0.597, "mean_absolute_difference_as_percent_of_the_mean_size": 175.5, "mean_absolute_difference_in_changes_between_members_as_percent_of_their_mean_size": 27.3}, "HISS against r²SCAN": {"on_each_member's_sign": {"agree": 0, "disagree": 0, "too_close_to_tell": 3}, "on_each_pair's_order": {"agree": 2, "disagree": 0, "too_close_to_tell": 1}, "mean_difference": -0.487, "mean_absolute_difference_as_percent_of_the_mean_size": 143.1, "mean_absolute_difference_in_changes_between_members_as_percent_of_their_mean_size": 9.1}, "HSE06, relaxed against r²SCAN": {"on_each_member's_sign": {"agree": 2, "disagree": 0, "too_close_to_tell": 1}, "on_each_pair's_order": {"agree": 2, "disagree": 0, "too_close_to_tell": 1}, "mean_difference": -0.22, "mean_absolute_difference_as_percent_of_the_mean_size": 64.7, "mean_absolute_difference_in_changes_between_members_as_percent_of_their_mean_size": 5.5}}}, {"quantity": "the mean over sites of the level (+2/0) from the conduction edge with both charges at the chosen site, before any settling elsewhere, in eV", "methods_and_checks": [{"for": ["In:Ga:Mg = 1:1:1, in cells of 154 atoms, cooled at 30 K/ps", "In:Ga:Sn = 1:1:1, in cells of 152 atoms, cooled at 30 K/ps"], "about": "Plane-wave PAW DFT, in periodic amorphous cells of 52 to 72 metal atoms that a learned potential quenched and r²SCAN relaxed. r²SCAN found the structures, and the hybrids are single points there. DD-PBE0 has 1/ε∞ of exact exchange, and HISS is a double range-separated hybrid. \"HSE06, relaxed\" is no single point, but has each structure converged again in HSE06. At each charge DFT relaxed starting structures about the site, and for a full shell that stayed there a learned potential proposed more. The lowest form at the site was taken, which needn't be the lowest in the cell. Where hops were searched, it then settled, step by step, into any lower minimum that it reaches with its electrons kept, either over less than 0.2 eV or, if that minimum is no hop away, by a way no higher than its lowest hop. Values are for the settled form unless they say otherwise. A vacancy lies at that O site of the perfect film which is left over when all O are matched to those by the least movement, so it can move while trapped electrons stay on some of the same metals. An ionised one often settles at another site, and its main level then includes that move. Annealing, which wasn't done, would let an ionised one find lower sites and the glass close up further about it, and so raise its levels. Where no other start held two electrons, some moved metals or an O by 1 to 3 Å to make room for them, and how fast such a form arises is unknown. A formation energy has the Fermi level at the conduction edge, counts O from ½O₂ and H from ½H₂ at rest, and has Kumagai and Oba's correction for a charge's images. A level (q/q′) is the Fermi level at which those charges tie. Levels are counted from the same method's conduction edge in the perfect cell, with its atoms at rest, so a negative one is in the gap and a positive one in the band. A site that has no such form, as one that traps nothing, has no value. Two sites of a cell that give the same values, as where they lead to one form, count once. The methods share their sites, so they can agree on a difference that is only the sites' scatter, and the margin is only about one standard error of a difference. A random sample of defects was repeated, across some tens of amorphous oxides of In or Sn with various other cations. From each method's conduction edge, 136 levels lay on average 0.53 eV higher in r²SCAN than in the RPA with G₀W₀'s edge, and 0.38 higher in HSE06 (20 and 14% of G₀W₀'s gap). DD-PBE0's and HISS's differed from the RPA's by 2 and 4% of it (root mean squares), though their gaps are 19 and 23% wider. None of those was a one-electron level, or that of a hydroxyl's own search. Shallow forms may ionise in a larger cell. Nothing that this method gives for defects in this film has been checked against measurements. Against six measured amorphous oxides with Sn or Mg, HSE06's gaps were on average 31% too narrow, and HISS's and DD-PBE0's 12 and 15% off (root mean squares). What follows is of the same method in oxides of In, Ga and Zn alone. We found no measured thermodynamic level or formation energy of this defect in an amorphous film, so those and their trends with composition are unchecked. In crystalline ZnO, each method makes the vacancy deep, with no stable +1 charge, as is observed. Its filled level's depth there was 32% (1.0 eV) less than its absorption peak's energy in HSE06, which misses our bar of 0.8 eV, and 9 to 11% less in DD-PBE0 and HISS. With no bar set, 53 neutral vacancies' filled levels in amorphous InGaZnO₄ were compared with the mean optical depths of states in two sorts of transistor, which were put down to vacancies only by comparison with DFT. On average HSE06's were 17 and 31% too shallow, DD-PBE0's 36 and 13% too deep, and HISS's within 15%. HSE06's gap of amorphous InGaZnO₄ is 21% under measured ones, and DD-PBE0's and HISS's are 8 to 9% over."}, {"for": ["In:Ga:Zn = 1:1:1, in cells of 168 atoms, cooled at 10 K/ps"], "about": "Plane-wave PAW DFT, in periodic amorphous cells of about 72 metal atoms that a learned potential quenched and r²SCAN relaxed. r²SCAN found the structures, and the hybrids are single points there. DD-PBE0 has 1/ε∞ of exact exchange, and HISS is a double range-separated hybrid. \"HSE06, relaxed\" is no single point, but has each structure converged again in HSE06. At each charge DFT relaxed starting structures about the site, and for a full shell that stayed there a learned potential proposed more. The lowest form at the site was taken, which needn't be the lowest in the cell. Where hops were searched, it then settled, step by step, into any lower minimum that it reaches with its electrons kept, either over less than 0.2 eV or, if that minimum is no hop away, by a way no higher than its lowest hop. Values are for the settled form unless they say otherwise. A vacancy lies at that O site of the perfect film which is left over when all O are matched to those by the least movement, so it can move while trapped electrons stay on some of the same metals. An ionised one often settles at another site, and its main level then includes that move. Annealing, which wasn't done, would let an ionised one find lower sites and the glass close up further about it, and so raise its levels. A formation energy has the Fermi level at the conduction edge, counts O from ½O₂ and H from ½H₂ at rest, and has Kumagai and Oba's correction for a charge's images. A level (q/q′) is the Fermi level at which those charges tie. Levels are counted from the same method's conduction edge in the perfect cell, with its atoms at rest, so a negative one is in the gap and a positive one in the band. A site that has no such form, as one that traps nothing, has no value. Two sites of a cell that give the same values, as where they lead to one form, count once. The methods share their sites, so they can agree on a difference that is only the sites' scatter, and the margin is only about one standard error of a difference. From each method's conduction edge, 29 levels lay on average 0.57 eV higher in r²SCAN than in the RPA with G₀W₀'s edge, and 0.40 higher in HSE06 (19 and 14% of G₀W₀'s gap). DD-PBE0's and HISS's differed from the RPA's by 2 and 5% of it (root mean squares), though their gaps are 17% wider. In a larger sample r²SCAN's offset from the RPA was about 60% greater in Ga₂O₃ than in In-rich films, and HSE06's 35% (from seven and eight levels), so both probably understate a fall in levels with Ga. Shallow forms may ionise in a larger cell, and are commonest in films with little Ga. We found no measured thermodynamic level or formation energy of this defect in an amorphous film, so those and their trends with composition are unchecked. In crystalline ZnO, each method makes the vacancy deep, with no stable +1 charge, as is observed. Its filled level's depth there was 32% (1.0 eV) less than its absorption peak's energy in HSE06, which misses our bar of 0.8 eV, and 9 to 11% less in DD-PBE0 and HISS. With no bar set, 53 neutral vacancies' filled levels in amorphous InGaZnO₄ were compared with the mean optical depths of states in two sorts of transistor, which were put down to vacancies only by comparison with DFT. On average HSE06's were 17 and 31% too shallow, DD-PBE0's 36 and 13% too deep, and HISS's within 15%. HSE06's gap of amorphous InGaZnO₄ is 21% under measured ones, and DD-PBE0's and HISS's are 8 to 9% over."}], "members": [{"member": "In:Ga:Mg = 1:1:1, in cells of 154 atoms, cooled at 30 K/ps", "note": "Over 24 of 24 sites, with a standard error of about 0.08. At 2 of the film's sites the form at charge 0 lies over 1 eV above another trap that its search found, and such sites raise the mean.", "r²SCAN": -0.27, "HSE06": -0.46, "DD-PBE0": -0.94, "HISS": -0.77, "HSE06, relaxed": -0.5}, {"member": "In:Ga:Zn = 1:1:1, in cells of 168 atoms, cooled at 10 K/ps", "note": "Over 61 of 64 sites, with a standard error of about 0.04. At 6 of those 61 sites it rests on a form that is shallow in r²SCAN, with a filled level over the conduction edge or within 0.3 eV of it, and half or more of such forms ionised in a larger cell.", "r²SCAN": 0.19, "HSE06": -0.01, "DD-PBE0": -0.4, "HISS": -0.31, "HSE06, relaxed": -0.04}, {"member": "In:Ga:Sn = 1:1:1, in cells of 152 atoms, cooled at 30 K/ps", "note": "Over 10 of 12 sites, with a standard error of about 0.11. At 1 of those 10 sites it rests on a form that is shallow in r²SCAN, with a filled level over the conduction edge or within 0.3 eV of it, and half or more of such forms ionised in a larger cell of an In–Ga–Zn oxide.", "r²SCAN": 0.4, "HSE06": 0.22, "DD-PBE0": -0.15, "HISS": -0.12, "HSE06, relaxed": 0.17}], "agreement": {"margin": 0.16, "all methods": {"on_each_member's_sign": {"agree": 1, "disagree": 1, "too_close_to_tell": 1}, "on_each_pair's_order": {"agree": 3, "disagree": 0}}, "HSE06 against r²SCAN": {"on_each_member's_sign": {"agree": 2, "disagree": 0, "too_close_to_tell": 1}, "on_each_pair's_order": {"agree": 3, "disagree": 0}, "mean_difference": -0.19, "mean_absolute_difference_as_percent_of_the_mean_size": 66.3, "mean_absolute_difference_in_changes_between_members_as_percent_of_their_mean_size": 3.0}, "DD-PBE0 against r²SCAN": {"on_each_member's_sign": {"agree": 1, "disagree": 1, "too_close_to_tell": 1}, "on_each_pair's_order": {"agree": 3, "disagree": 0}, "mean_difference": -0.603, "mean_absolute_difference_as_percent_of_the_mean_size": 210.5, "mean_absolute_difference_in_changes_between_members_as_percent_of_their_mean_size": 17.9}, "HISS against r²SCAN": {"on_each_member's_sign": {"agree": 1, "disagree": 1, "too_close_to_tell": 1}, "on_each_pair's_order": {"agree": 3, "disagree": 0}, "mean_difference": -0.507, "mean_absolute_difference_as_percent_of_the_mean_size": 176.7, "mean_absolute_difference_in_changes_between_members_as_percent_of_their_mean_size": 3.0}, "HSE06, relaxed against r²SCAN": {"on_each_member's_sign": {"agree": 2, "disagree": 0, "too_close_to_tell": 1}, "on_each_pair's_order": {"agree": 3, "disagree": 0}, "mean_difference": -0.23, "mean_absolute_difference_as_percent_of_the_mean_size": 80.2, "mean_absolute_difference_in_changes_between_members_as_percent_of_their_mean_size": 0.0}}}, {"quantity": "the mean over sites of the formation energy at charge +2, in eV", "methods_and_checks": [{"for": ["In:Ga:Mg = 1:1:1, in cells of 154 atoms, cooled at 30 K/ps", "In:Ga:Sn = 1:1:1, in cells of 152 atoms, cooled at 30 K/ps"], "about": "Plane-wave PAW DFT, in periodic amorphous cells of 52 to 72 metal atoms that a learned potential quenched and r²SCAN relaxed. r²SCAN found the structures, and the hybrids are single points there. DD-PBE0 has 1/ε∞ of exact exchange, and HISS is a double range-separated hybrid. \"HSE06, relaxed\" is no single point, but has each structure converged again in HSE06. At each charge DFT relaxed starting structures about the site, and for a full shell that stayed there a learned potential proposed more. The lowest form at the site was taken, which needn't be the lowest in the cell. Where hops were searched, it then settled, step by step, into any lower minimum that it reaches with its electrons kept, either over less than 0.2 eV or, if that minimum is no hop away, by a way no higher than its lowest hop. Values are for the settled form unless they say otherwise. A vacancy lies at that O site of the perfect film which is left over when all O are matched to those by the least movement, so it can move while trapped electrons stay on some of the same metals. An ionised one often settles at another site, and its main level then includes that move. Annealing, which wasn't done, would let an ionised one find lower sites and the glass close up further about it, and so raise its levels. Where no other start held two electrons, some moved metals or an O by 1 to 3 Å to make room for them, and how fast such a form arises is unknown. A formation energy has the Fermi level at the conduction edge, counts O from ½O₂ and H from ½H₂ at rest, and has Kumagai and Oba's correction for a charge's images. A level (q/q′) is the Fermi level at which those charges tie. Levels are counted from the same method's conduction edge in the perfect cell, with its atoms at rest, so a negative one is in the gap and a positive one in the band. A site that has no such form, as one that traps nothing, has no value. Two sites of a cell that give the same values, as where they lead to one form, count once. The methods share their sites, so they can agree on a difference that is only the sites' scatter, and the margin is only about one standard error of a difference. A random sample of defects was repeated, across some tens of amorphous oxides of In or Sn with various other cations. From each method's conduction edge, 136 levels lay on average 0.53 eV higher in r²SCAN than in the RPA with G₀W₀'s edge, and 0.38 higher in HSE06 (20 and 14% of G₀W₀'s gap). DD-PBE0's and HISS's differed from the RPA's by 2 and 4% of it (root mean squares), though their gaps are 19 and 23% wider. None of those was a one-electron level, or that of a hydroxyl's own search. Shallow forms may ionise in a larger cell. Nothing that this method gives for defects in this film has been checked against measurements. Against six measured amorphous oxides with Sn or Mg, HSE06's gaps were on average 31% too narrow, and HISS's and DD-PBE0's 12 and 15% off (root mean squares). What follows is of the same method in oxides of In, Ga and Zn alone. We found no measured thermodynamic level or formation energy of this defect in an amorphous film, so those and their trends with composition are unchecked. In crystalline ZnO, each method makes the vacancy deep, with no stable +1 charge, as is observed. Its filled level's depth there was 32% (1.0 eV) less than its absorption peak's energy in HSE06, which misses our bar of 0.8 eV, and 9 to 11% less in DD-PBE0 and HISS. With no bar set, 53 neutral vacancies' filled levels in amorphous InGaZnO₄ were compared with the mean optical depths of states in two sorts of transistor, which were put down to vacancies only by comparison with DFT. On average HSE06's were 17 and 31% too shallow, DD-PBE0's 36 and 13% too deep, and HISS's within 15%. HSE06's gap of amorphous InGaZnO₄ is 21% under measured ones, and DD-PBE0's and HISS's are 8 to 9% over."}, {"for": ["In:Ga:Zn = 1:1:1, in cells of 168 atoms, cooled at 10 K/ps"], "about": "Plane-wave PAW DFT, in periodic amorphous cells of about 72 metal atoms that a learned potential quenched and r²SCAN relaxed. r²SCAN found the structures, and the hybrids are single points there. DD-PBE0 has 1/ε∞ of exact exchange, and HISS is a double range-separated hybrid. \"HSE06, relaxed\" is no single point, but has each structure converged again in HSE06. At each charge DFT relaxed starting structures about the site, and for a full shell that stayed there a learned potential proposed more. The lowest form at the site was taken, which needn't be the lowest in the cell. Where hops were searched, it then settled, step by step, into any lower minimum that it reaches with its electrons kept, either over less than 0.2 eV or, if that minimum is no hop away, by a way no higher than its lowest hop. Values are for the settled form unless they say otherwise. A vacancy lies at that O site of the perfect film which is left over when all O are matched to those by the least movement, so it can move while trapped electrons stay on some of the same metals. An ionised one often settles at another site, and its main level then includes that move. Annealing, which wasn't done, would let an ionised one find lower sites and the glass close up further about it, and so raise its levels. A formation energy has the Fermi level at the conduction edge, counts O from ½O₂ and H from ½H₂ at rest, and has Kumagai and Oba's correction for a charge's images. A level (q/q′) is the Fermi level at which those charges tie. Levels are counted from the same method's conduction edge in the perfect cell, with its atoms at rest, so a negative one is in the gap and a positive one in the band. A site that has no such form, as one that traps nothing, has no value. Two sites of a cell that give the same values, as where they lead to one form, count once. The methods share their sites, so they can agree on a difference that is only the sites' scatter, and the margin is only about one standard error of a difference. From each method's conduction edge, 29 levels lay on average 0.57 eV higher in r²SCAN than in the RPA with G₀W₀'s edge, and 0.40 higher in HSE06 (19 and 14% of G₀W₀'s gap). DD-PBE0's and HISS's differed from the RPA's by 2 and 5% of it (root mean squares), though their gaps are 17% wider. In a larger sample r²SCAN's offset from the RPA was about 60% greater in Ga₂O₃ than in In-rich films, and HSE06's 35% (from seven and eight levels), so both probably understate a fall in levels with Ga. Shallow forms may ionise in a larger cell, and are commonest in films with little Ga. We found no measured thermodynamic level or formation energy of this defect in an amorphous film, so those and their trends with composition are unchecked. In crystalline ZnO, each method makes the vacancy deep, with no stable +1 charge, as is observed. Its filled level's depth there was 32% (1.0 eV) less than its absorption peak's energy in HSE06, which misses our bar of 0.8 eV, and 9 to 11% less in DD-PBE0 and HISS. With no bar set, 53 neutral vacancies' filled levels in amorphous InGaZnO₄ were compared with the mean optical depths of states in two sorts of transistor, which were put down to vacancies only by comparison with DFT. On average HSE06's were 17 and 31% too shallow, DD-PBE0's 36 and 13% too deep, and HISS's within 15%. HSE06's gap of amorphous InGaZnO₄ is 21% under measured ones, and DD-PBE0's and HISS's are 8 to 9% over."}], "members": [{"member": "In:Ga:Mg = 1:1:1, in cells of 154 atoms, cooled at 30 K/ps", "note": "Over 24 of 24 sites, with a standard error of about 0.12.", "r²SCAN": 4.14, "HSE06": 4.33, "DD-PBE0": 5.38, "HISS": 5.37, "HSE06, relaxed": 4.41}, {"member": "In:Ga:Zn = 1:1:1, in cells of 168 atoms, cooled at 10 K/ps", "note": "Over 64 of 64 sites, with a standard error of about 0.08.", "r²SCAN": 2.97, "HSE06": 3.18, "DD-PBE0": 4.03, "HISS": 4.21, "HSE06, relaxed": 3.24}, {"member": "In:Ga:Sn = 1:1:1, in cells of 152 atoms, cooled at 30 K/ps", "note": "Over 12 of 12 sites, with a standard error of about 0.19.", "r²SCAN": 2.2, "HSE06": 2.35, "DD-PBE0": 3.14, "HISS": 3.45, "HSE06, relaxed": 2.45}], "agreement": {"margin": 0.27, "all methods": {"on_each_member's_sign": {"agree": 3, "disagree": 0}, "on_each_pair's_order": {"agree": 3, "disagree": 0}}, "HSE06 against r²SCAN": {"on_each_member's_sign": {"agree": 3, "disagree": 0}, "on_each_pair's_order": {"agree": 3, "disagree": 0}, "mean_difference": 0.183, "mean_absolute_difference_as_percent_of_the_mean_size": 5.9, "mean_absolute_difference_in_changes_between_members_as_percent_of_their_mean_size": 3.1}, "DD-PBE0 against r²SCAN": {"on_each_member's_sign": {"agree": 3, "disagree": 0}, "on_each_pair's_order": {"agree": 3, "disagree": 0}, "mean_difference": 1.08, "mean_absolute_difference_as_percent_of_the_mean_size": 34.8, "mean_absolute_difference_in_changes_between_members_as_percent_of_their_mean_size": 15.5}, "HISS against r²SCAN": {"on_each_member's_sign": {"agree": 3, "disagree": 0}, "on_each_pair's_order": {"agree": 3, "disagree": 0}, "mean_difference": 1.24, "mean_absolute_difference_as_percent_of_the_mean_size": 40.0, "mean_absolute_difference_in_changes_between_members_as_percent_of_their_mean_size": 1.0}, "HSE06, relaxed against r²SCAN": {"on_each_member's_sign": {"agree": 3, "disagree": 0}, "on_each_pair's_order": {"agree": 3, "disagree": 0}, "mean_difference": 0.263, "mean_absolute_difference_as_percent_of_the_mean_size": 8.5, "mean_absolute_difference_in_changes_between_members_as_percent_of_their_mean_size": 1.0}}}, {"quantity": "the mean over sites of the formation energy at charge 0, in eV", "methods_and_checks": [{"for": ["In:Ga:Mg = 1:1:1, in cells of 154 atoms, cooled at 30 K/ps", "In:Ga:Sn = 1:1:1, in cells of 152 atoms, cooled at 30 K/ps"], "about": "Plane-wave PAW DFT, in periodic amorphous cells of 52 to 72 metal atoms that a learned potential quenched and r²SCAN relaxed. r²SCAN found the structures, and the hybrids are single points there. DD-PBE0 has 1/ε∞ of exact exchange, and HISS is a double range-separated hybrid. \"HSE06, relaxed\" is no single point, but has each structure converged again in HSE06. At each charge DFT relaxed starting structures about the site, and for a full shell that stayed there a learned potential proposed more. The lowest form at the site was taken, which needn't be the lowest in the cell. Where hops were searched, it then settled, step by step, into any lower minimum that it reaches with its electrons kept, either over less than 0.2 eV or, if that minimum is no hop away, by a way no higher than its lowest hop. Values are for the settled form unless they say otherwise. A vacancy lies at that O site of the perfect film which is left over when all O are matched to those by the least movement, so it can move while trapped electrons stay on some of the same metals. An ionised one often settles at another site, and its main level then includes that move. Annealing, which wasn't done, would let an ionised one find lower sites and the glass close up further about it, and so raise its levels. Where no other start held two electrons, some moved metals or an O by 1 to 3 Å to make room for them, and how fast such a form arises is unknown. A formation energy has the Fermi level at the conduction edge, counts O from ½O₂ and H from ½H₂ at rest, and has Kumagai and Oba's correction for a charge's images. A level (q/q′) is the Fermi level at which those charges tie. Levels are counted from the same method's conduction edge in the perfect cell, with its atoms at rest, so a negative one is in the gap and a positive one in the band. A site that has no such form, as one that traps nothing, has no value. Two sites of a cell that give the same values, as where they lead to one form, count once. The methods share their sites, so they can agree on a difference that is only the sites' scatter, and the margin is only about one standard error of a difference. A random sample of defects was repeated, across some tens of amorphous oxides of In or Sn with various other cations. From each method's conduction edge, 136 levels lay on average 0.53 eV higher in r²SCAN than in the RPA with G₀W₀'s edge, and 0.38 higher in HSE06 (20 and 14% of G₀W₀'s gap). DD-PBE0's and HISS's differed from the RPA's by 2 and 4% of it (root mean squares), though their gaps are 19 and 23% wider. None of those was a one-electron level, or that of a hydroxyl's own search. Shallow forms may ionise in a larger cell. Nothing that this method gives for defects in this film has been checked against measurements. Against six measured amorphous oxides with Sn or Mg, HSE06's gaps were on average 31% too narrow, and HISS's and DD-PBE0's 12 and 15% off (root mean squares). What follows is of the same method in oxides of In, Ga and Zn alone. We found no measured thermodynamic level or formation energy of this defect in an amorphous film, so those and their trends with composition are unchecked. In crystalline ZnO, each method makes the vacancy deep, with no stable +1 charge, as is observed. Its filled level's depth there was 32% (1.0 eV) less than its absorption peak's energy in HSE06, which misses our bar of 0.8 eV, and 9 to 11% less in DD-PBE0 and HISS. With no bar set, 53 neutral vacancies' filled levels in amorphous InGaZnO₄ were compared with the mean optical depths of states in two sorts of transistor, which were put down to vacancies only by comparison with DFT. On average HSE06's were 17 and 31% too shallow, DD-PBE0's 36 and 13% too deep, and HISS's within 15%. HSE06's gap of amorphous InGaZnO₄ is 21% under measured ones, and DD-PBE0's and HISS's are 8 to 9% over."}, {"for": ["In:Ga:Zn = 1:1:1, in cells of 168 atoms, cooled at 10 K/ps"], "about": "Plane-wave PAW DFT, in periodic amorphous cells of about 72 metal atoms that a learned potential quenched and r²SCAN relaxed. r²SCAN found the structures, and the hybrids are single points there. DD-PBE0 has 1/ε∞ of exact exchange, and HISS is a double range-separated hybrid. \"HSE06, relaxed\" is no single point, but has each structure converged again in HSE06. At each charge DFT relaxed starting structures about the site, and for a full shell that stayed there a learned potential proposed more. The lowest form at the site was taken, which needn't be the lowest in the cell. Where hops were searched, it then settled, step by step, into any lower minimum that it reaches with its electrons kept, either over less than 0.2 eV or, if that minimum is no hop away, by a way no higher than its lowest hop. Values are for the settled form unless they say otherwise. A vacancy lies at that O site of the perfect film which is left over when all O are matched to those by the least movement, so it can move while trapped electrons stay on some of the same metals. An ionised one often settles at another site, and its main level then includes that move. Annealing, which wasn't done, would let an ionised one find lower sites and the glass close up further about it, and so raise its levels. A formation energy has the Fermi level at the conduction edge, counts O from ½O₂ and H from ½H₂ at rest, and has Kumagai and Oba's correction for a charge's images. A level (q/q′) is the Fermi level at which those charges tie. Levels are counted from the same method's conduction edge in the perfect cell, with its atoms at rest, so a negative one is in the gap and a positive one in the band. A site that has no such form, as one that traps nothing, has no value. Two sites of a cell that give the same values, as where they lead to one form, count once. The methods share their sites, so they can agree on a difference that is only the sites' scatter, and the margin is only about one standard error of a difference. From each method's conduction edge, 29 levels lay on average 0.57 eV higher in r²SCAN than in the RPA with G₀W₀'s edge, and 0.40 higher in HSE06 (19 and 14% of G₀W₀'s gap). DD-PBE0's and HISS's differed from the RPA's by 2 and 5% of it (root mean squares), though their gaps are 17% wider. In a larger sample r²SCAN's offset from the RPA was about 60% greater in Ga₂O₃ than in In-rich films, and HSE06's 35% (from seven and eight levels), so both probably understate a fall in levels with Ga. Shallow forms may ionise in a larger cell, and are commonest in films with little Ga. We found no measured thermodynamic level or formation energy of this defect in an amorphous film, so those and their trends with composition are unchecked. In crystalline ZnO, each method makes the vacancy deep, with no stable +1 charge, as is observed. Its filled level's depth there was 32% (1.0 eV) less than its absorption peak's energy in HSE06, which misses our bar of 0.8 eV, and 9 to 11% less in DD-PBE0 and HISS. With no bar set, 53 neutral vacancies' filled levels in amorphous InGaZnO₄ were compared with the mean optical depths of states in two sorts of transistor, which were put down to vacancies only by comparison with DFT. On average HSE06's were 17 and 31% too shallow, DD-PBE0's 36 and 13% too deep, and HISS's within 15%. HSE06's gap of amorphous InGaZnO₄ is 21% under measured ones, and DD-PBE0's and HISS's are 8 to 9% over."}], "members": [{"member": "In:Ga:Mg = 1:1:1, in cells of 154 atoms, cooled at 30 K/ps", "note": "Over 24 of 24 sites, with a standard error of about 0.10. At 2 of the film's sites the form at charge 0 lies over 1 eV above another trap that its search found, and such sites raise the mean.", "r²SCAN": 3.89, "HSE06": 3.67, "DD-PBE0": 3.77, "HISS": 4.09, "HSE06, relaxed": 3.67}, {"member": "In:Ga:Zn = 1:1:1, in cells of 168 atoms, cooled at 10 K/ps", "note": "Over 64 of 64 sites, with a standard error of about 0.06. At 6 of those 64 sites it rests on a form that is shallow in r²SCAN, with a filled level over the conduction edge or within 0.3 eV of it, and half or more of such forms ionised in a larger cell.", "r²SCAN": 3.7, "HSE06": 3.5, "DD-PBE0": 3.57, "HISS": 3.94, "HSE06, relaxed": 3.5}, {"member": "In:Ga:Sn = 1:1:1, in cells of 152 atoms, cooled at 30 K/ps", "note": "Over 11 of 12 sites, with a standard error of about 0.18. At 1 of those 11 sites it rests on a form that is shallow in r²SCAN, with a filled level over the conduction edge or within 0.3 eV of it, and half or more of such forms ionised in a larger cell of an In–Ga–Zn oxide.", "r²SCAN": 3.27, "HSE06": 3.08, "DD-PBE0": 3.13, "HISS": 3.54, "HSE06, relaxed": 3.09}], "agreement": {"margin": 0.26, "all methods": {"on_each_member's_sign": {"agree": 3, "disagree": 0}, "on_each_pair's_order": {"agree": 2, "disagree": 0, "too_close_to_tell": 1}}, "HSE06 against r²SCAN": {"on_each_member's_sign": {"agree": 3, "disagree": 0}, "on_each_pair's_order": {"agree": 2, "disagree": 0, "too_close_to_tell": 1}, "mean_difference": -0.203, "mean_absolute_difference_as_percent_of_the_mean_size": 5.6, "mean_absolute_difference_in_changes_between_members_as_percent_of_their_mean_size": 4.8}, "DD-PBE0 against r²SCAN": {"on_each_member's_sign": {"agree": 3, "disagree": 0}, "on_each_pair's_order": {"agree": 2, "disagree": 0, "too_close_to_tell": 1}, "mean_difference": -0.13, "mean_absolute_difference_as_percent_of_the_mean_size": 3.6, "mean_absolute_difference_in_changes_between_members_as_percent_of_their_mean_size": 3.2}, "HISS against r²SCAN": {"on_each_member's_sign": {"agree": 3, "disagree": 0}, "on_each_pair's_order": {"agree": 2, "disagree": 0, "too_close_to_tell": 1}, "mean_difference": 0.237, "mean_absolute_difference_as_percent_of_the_mean_size": 6.5, "mean_absolute_difference_in_changes_between_members_as_percent_of_their_mean_size": 11.3}, "HSE06, relaxed against r²SCAN": {"on_each_member's_sign": {"agree": 3, "disagree": 0}, "on_each_pair's_order": {"agree": 2, "disagree": 0, "too_close_to_tell": 1}, "mean_difference": -0.2, "mean_absolute_difference_as_percent_of_the_mean_size": 5.5, "mean_absolute_difference_in_changes_between_members_as_percent_of_their_mean_size": 6.5}}}, {"quantity": "the mean over sites of the trapped electrons' Kohn–Sham level, where it's the highest filled one, at charge 0, from the conduction edge, in eV", "methods_and_checks": [{"for": ["In:Ga:Mg = 1:1:1, in cells of 154 atoms, cooled at 30 K/ps", "In:Ga:Sn = 1:1:1, in cells of 152 atoms, cooled at 30 K/ps"], "about": "Plane-wave PAW DFT, in periodic amorphous cells of 52 to 72 metal atoms that a learned potential quenched and r²SCAN relaxed. r²SCAN found the structures, and the hybrids are single points there. DD-PBE0 has 1/ε∞ of exact exchange, and HISS is a double range-separated hybrid. \"HSE06, relaxed\" is no single point, but has each structure converged again in HSE06. At each charge DFT relaxed starting structures about the site, and for a full shell that stayed there a learned potential proposed more. The lowest form at the site was taken, which needn't be the lowest in the cell. Where hops were searched, it then settled, step by step, into any lower minimum that it reaches with its electrons kept, either over less than 0.2 eV or, if that minimum is no hop away, by a way no higher than its lowest hop. Values are for the settled form unless they say otherwise. A vacancy lies at that O site of the perfect film which is left over when all O are matched to those by the least movement, so it can move while trapped electrons stay on some of the same metals. An ionised one often settles at another site, and its main level then includes that move. Annealing, which wasn't done, would let an ionised one find lower sites and the glass close up further about it, and so raise its levels. Where no other start held two electrons, some moved metals or an O by 1 to 3 Å to make room for them, and how fast such a form arises is unknown. A formation energy has the Fermi level at the conduction edge, counts O from ½O₂ and H from ½H₂ at rest, and has Kumagai and Oba's correction for a charge's images. A level (q/q′) is the Fermi level at which those charges tie. Levels are counted from the same method's conduction edge in the perfect cell, with its atoms at rest, so a negative one is in the gap and a positive one in the band. A site that has no such form, as one that traps nothing, has no value. Two sites of a cell that give the same values, as where they lead to one form, count once. The methods share their sites, so they can agree on a difference that is only the sites' scatter, and the margin is only about one standard error of a difference. A random sample of defects was repeated, across some tens of amorphous oxides of In or Sn with various other cations. From each method's conduction edge, 136 levels lay on average 0.53 eV higher in r²SCAN than in the RPA with G₀W₀'s edge, and 0.38 higher in HSE06 (20 and 14% of G₀W₀'s gap). DD-PBE0's and HISS's differed from the RPA's by 2 and 4% of it (root mean squares), though their gaps are 19 and 23% wider. None of those was a one-electron level, or that of a hydroxyl's own search. Shallow forms may ionise in a larger cell. Nothing that this method gives for defects in this film has been checked against measurements. Against six measured amorphous oxides with Sn or Mg, HSE06's gaps were on average 31% too narrow, and HISS's and DD-PBE0's 12 and 15% off (root mean squares). What follows is of the same method in oxides of In, Ga and Zn alone. We found no measured thermodynamic level or formation energy of this defect in an amorphous film, so those and their trends with composition are unchecked. In crystalline ZnO, each method makes the vacancy deep, with no stable +1 charge, as is observed. Its filled level's depth there was 32% (1.0 eV) less than its absorption peak's energy in HSE06, which misses our bar of 0.8 eV, and 9 to 11% less in DD-PBE0 and HISS. With no bar set, 53 neutral vacancies' filled levels in amorphous InGaZnO₄ were compared with the mean optical depths of states in two sorts of transistor, which were put down to vacancies only by comparison with DFT. On average HSE06's were 17 and 31% too shallow, DD-PBE0's 36 and 13% too deep, and HISS's within 15%. HSE06's gap of amorphous InGaZnO₄ is 21% under measured ones, and DD-PBE0's and HISS's are 8 to 9% over."}, {"for": ["In:Ga:Zn = 1:1:1, in cells of 168 atoms, cooled at 10 K/ps"], "about": "Plane-wave PAW DFT, in periodic amorphous cells of about 72 metal atoms that a learned potential quenched and r²SCAN relaxed. r²SCAN found the structures, and the hybrids are single points there. DD-PBE0 has 1/ε∞ of exact exchange, and HISS is a double range-separated hybrid. \"HSE06, relaxed\" is no single point, but has each structure converged again in HSE06. At each charge DFT relaxed starting structures about the site, and for a full shell that stayed there a learned potential proposed more. The lowest form at the site was taken, which needn't be the lowest in the cell. Where hops were searched, it then settled, step by step, into any lower minimum that it reaches with its electrons kept, either over less than 0.2 eV or, if that minimum is no hop away, by a way no higher than its lowest hop. Values are for the settled form unless they say otherwise. A vacancy lies at that O site of the perfect film which is left over when all O are matched to those by the least movement, so it can move while trapped electrons stay on some of the same metals. An ionised one often settles at another site, and its main level then includes that move. Annealing, which wasn't done, would let an ionised one find lower sites and the glass close up further about it, and so raise its levels. A formation energy has the Fermi level at the conduction edge, counts O from ½O₂ and H from ½H₂ at rest, and has Kumagai and Oba's correction for a charge's images. A level (q/q′) is the Fermi level at which those charges tie. Levels are counted from the same method's conduction edge in the perfect cell, with its atoms at rest, so a negative one is in the gap and a positive one in the band. A site that has no such form, as one that traps nothing, has no value. Two sites of a cell that give the same values, as where they lead to one form, count once. The methods share their sites, so they can agree on a difference that is only the sites' scatter, and the margin is only about one standard error of a difference. From each method's conduction edge, 29 levels lay on average 0.57 eV higher in r²SCAN than in the RPA with G₀W₀'s edge, and 0.40 higher in HSE06 (19 and 14% of G₀W₀'s gap). DD-PBE0's and HISS's differed from the RPA's by 2 and 5% of it (root mean squares), though their gaps are 17% wider. In a larger sample r²SCAN's offset from the RPA was about 60% greater in Ga₂O₃ than in In-rich films, and HSE06's 35% (from seven and eight levels), so both probably understate a fall in levels with Ga. Shallow forms may ionise in a larger cell, and are commonest in films with little Ga. We found no measured thermodynamic level or formation energy of this defect in an amorphous film, so those and their trends with composition are unchecked. In crystalline ZnO, each method makes the vacancy deep, with no stable +1 charge, as is observed. Its filled level's depth there was 32% (1.0 eV) less than its absorption peak's energy in HSE06, which misses our bar of 0.8 eV, and 9 to 11% less in DD-PBE0 and HISS. With no bar set, 53 neutral vacancies' filled levels in amorphous InGaZnO₄ were compared with the mean optical depths of states in two sorts of transistor, which were put down to vacancies only by comparison with DFT. On average HSE06's were 17 and 31% too shallow, DD-PBE0's 36 and 13% too deep, and HISS's within 15%. HSE06's gap of amorphous InGaZnO₄ is 21% under measured ones, and DD-PBE0's and HISS's are 8 to 9% over."}], "members": [{"member": "In:Ga:Mg = 1:1:1, in cells of 154 atoms, cooled at 30 K/ps", "note": "Over 24 of 24 sites, with a standard error of about 0.09. It leaves out any site whose level is buried in the valence band in one of these methods, and so may be too shallow.", "r²SCAN": -1.09, "HSE06": -1.67, "DD-PBE0": -2.7, "HISS": -2.19, "HSE06, relaxed": -1.74}, {"member": "In:Ga:Zn = 1:1:1, in cells of 168 atoms, cooled at 10 K/ps", "note": "Over 62 of 64 sites, with a standard error of about 0.05. It leaves out any site whose level is buried in the valence band in one of these methods, and so may be too shallow. At 6 of those 62 sites it rests on a form that is shallow in r²SCAN, with a filled level over the conduction edge or within 0.3 eV of it, and half or more of such forms ionised in a larger cell.", "r²SCAN": -0.68, "HSE06": -1.27, "DD-PBE0": -2.11, "HISS": -1.77, "HSE06, relaxed": -1.36}, {"member": "In:Ga:Sn = 1:1:1, in cells of 152 atoms, cooled at 30 K/ps", "note": "Over 11 of 12 sites, with a standard error of about 0.11. It leaves out any site whose level is buried in the valence band in one of these methods, and so may be too shallow. At 1 of those 11 sites it rests on a form that is shallow in r²SCAN, with a filled level over the conduction edge or within 0.3 eV of it, and half or more of such forms ionised in a larger cell of an In–Ga–Zn oxide.", "r²SCAN": -0.71, "HSE06": -1.28, "DD-PBE0": -2.07, "HISS": -1.82, "HSE06, relaxed": -1.39}], "agreement": {"margin": 0.15, "all methods": {"on_each_member's_sign": {"agree": 3, "disagree": 0}, "on_each_pair's_order": {"agree": 2, "disagree": 0, "too_close_to_tell": 1}}, "HSE06 against r²SCAN": {"on_each_member's_sign": {"agree": 3, "disagree": 0}, "on_each_pair's_order": {"agree": 2, "disagree": 0, "too_close_to_tell": 1}, "mean_difference": -0.58, "mean_absolute_difference_as_percent_of_the_mean_size": 70.2, "mean_absolute_difference_in_changes_between_members_as_percent_of_their_mean_size": 4.9}, "DD-PBE0 against r²SCAN": {"on_each_member's_sign": {"agree": 3, "disagree": 0}, "on_each_pair's_order": {"agree": 2, "disagree": 0, "too_close_to_tell": 1}, "mean_difference": -1.47, "mean_absolute_difference_as_percent_of_the_mean_size": 177.4, "mean_absolute_difference_in_changes_between_members_as_percent_of_their_mean_size": 61.0}, "HISS against r²SCAN": {"on_each_member's_sign": {"agree": 3, "disagree": 0}, "on_each_pair's_order": {"agree": 2, "disagree": 0, "too_close_to_tell": 1}, "mean_difference": -1.1, "mean_absolute_difference_as_percent_of_the_mean_size": 133.1, "mean_absolute_difference_in_changes_between_members_as_percent_of_their_mean_size": 4.9}, "HSE06, relaxed against r²SCAN": {"on_each_member's_sign": {"agree": 3, "disagree": 0}, "on_each_pair's_order": {"agree": 2, "disagree": 0, "too_close_to_tell": 1}, "mean_difference": -0.67, "mean_absolute_difference_as_percent_of_the_mean_size": 81.0, "mean_absolute_difference_in_changes_between_members_as_percent_of_their_mean_size": 7.3}}}, {"quantity": "the mean over sites of the barrier of the lowest hop found at charge +2 (the vacancy moves), in eV", "methods_and_checks": [{"for": ["In:Ga:Mg = 1:1:1, in cells of 154 atoms, cooled at 30 K/ps", "In:Ga:Sn = 1:1:1, in cells of 152 atoms, cooled at 30 K/ps"], "about": "Plane-wave PAW DFT, in periodic amorphous cells of 52 to 72 metal atoms that a learned potential quenched and r²SCAN relaxed. r²SCAN found the structures, and the hybrids are single points there. DD-PBE0 has 1/ε∞ of exact exchange, and HISS is a double range-separated hybrid. \"HSE06, relaxed\" is no single point, but has each structure converged again in HSE06. At each charge DFT relaxed starting structures about the site, and for a full shell that stayed there a learned potential proposed more. The lowest form at the site was taken, which needn't be the lowest in the cell. Where hops were searched, it then settled, step by step, into any lower minimum that it reaches with its electrons kept, either over less than 0.2 eV or, if that minimum is no hop away, by a way no higher than its lowest hop. Values are for the settled form unless they say otherwise. A vacancy lies at that O site of the perfect film which is left over when all O are matched to those by the least movement, so it can move while trapped electrons stay on some of the same metals. An ionised one often settles at another site, and its main level then includes that move. Annealing, which wasn't done, would let an ionised one find lower sites and the glass close up further about it, and so raise its levels. Where no other start held two electrons, some moved metals or an O by 1 to 3 Å to make room for them, and how fast such a form arises is unknown. A hop moves an O or H by over 1.5 Å to another site, or changes what an H is bonded to. It keeps any trapped electrons at every minimum and saddle on its way, and in r²SCAN has a barrier back of at least 0.15 eV. Its barrier is r²SCAN's highest saddle over the start, with no zero-point energy or correction for images. Where it has several, those within 0.1 eV of that one were tested too, and some lower ones, as where its prefactor is large. Its rate adds the waiting time over any of them that lengthens the wait by a quarter or more in some method. An untested one may still be the slowest. A rate is along that one way, and counts no time in any minimum but the start. A hop's end may fall further. A single hop may be undone, so these aren't the activation energies of diffusion. A hop is a site's lowest of its sort in r²SCAN, even where the defect would sooner ionise. A site has no value where none of that sort was converged, and may have none where its search suggests a lower one, so those that have one needn't be typical. Nor has it one in a method in which the hop is shallow, with a filled level at its start or a counted saddle over the conduction edge or within 0.3 eV of it. Two sites of a cell that give the same values, as where they lead to one form, count once. The methods share their sites, so they can agree on a difference that is only the sites' scatter, and the margin is only about one standard error of a difference. A random sample of defects was repeated, across some tens of amorphous oxides of In or Sn with various other cations. Against the RPA at the same structures, 227 barriers differed by 14% of their mean in r²SCAN, 8% in HSE06, 7% in DD-PBE0 and 18% in HISS (root mean squares). On average r²SCAN's were 7% lower, and HISS's 7% higher. The following tests are of the same methods in amorphous In–Ga–Zn oxides, and not in this film. Converged again in cells eight times as large, in r²SCAN at the lower cutoff, 61 barriers moved by 0.10 eV (root mean square; 12% of their mean), and most where the defect rearranges the film widely. Nine more had saddles whose filled level lay over r²SCAN's conduction edge or within 0.3 eV of it, and at least four of those ionised. Even with their electrons kept at the defect, the nine fell by 25% on average (17% in HSE06 at those structures), and two by over 75%. Nothing that this method gives for defects in this film has been checked against measurements. Against six measured amorphous oxides with Sn or Mg, HSE06's gaps were on average 31% too narrow, and HISS's and DD-PBE0's 12 and 15% off (root mean squares). What follows is of the same method in oxides of In, Ga and Zn alone. We found no measured barrier or rate that is known to be this defect's, so these values are unchecked. Models of films' anneals and transistors' drift that were built on like calculations have missed their tests against measurements."}, {"for": ["In:Ga:Zn = 1:1:1, in cells of 168 atoms, cooled at 10 K/ps"], "about": "Plane-wave PAW DFT, in periodic amorphous cells of about 72 metal atoms that a learned potential quenched and r²SCAN relaxed. r²SCAN found the structures, and the hybrids are single points there. DD-PBE0 has 1/ε∞ of exact exchange, and HISS is a double range-separated hybrid. \"HSE06, relaxed\" is no single point, but has each structure converged again in HSE06. At each charge DFT relaxed starting structures about the site, and for a full shell that stayed there a learned potential proposed more. The lowest form at the site was taken, which needn't be the lowest in the cell. Where hops were searched, it then settled, step by step, into any lower minimum that it reaches with its electrons kept, either over less than 0.2 eV or, if that minimum is no hop away, by a way no higher than its lowest hop. Values are for the settled form unless they say otherwise. A vacancy lies at that O site of the perfect film which is left over when all O are matched to those by the least movement, so it can move while trapped electrons stay on some of the same metals. An ionised one often settles at another site, and its main level then includes that move. Annealing, which wasn't done, would let an ionised one find lower sites and the glass close up further about it, and so raise its levels. A hop moves an O or H by over 1.5 Å to another site, or changes what an H is bonded to. It keeps any trapped electrons at every minimum and saddle on its way, and in r²SCAN has a barrier back of at least 0.15 eV. Its barrier is r²SCAN's highest saddle over the start, with no zero-point energy or correction for images. Where it has several, those within 0.1 eV of that one were tested too, and some lower ones, as where its prefactor is large. Its rate adds the waiting time over any of them that lengthens the wait by a quarter or more in some method. An untested one may still be the slowest. A rate is along that one way, and counts no time in any minimum but the start. A hop's end may fall further. A single hop may be undone, so these aren't the activation energies of diffusion. A hop is a site's lowest of its sort in r²SCAN, even where the defect would sooner ionise. A site has no value where none of that sort was converged, and may have none where its search suggests a lower one, so those that have one needn't be typical. Nor has it one in a method in which the hop is shallow, with a filled level at its start or a counted saddle over the conduction edge or within 0.3 eV of it. Two sites of a cell that give the same values, as where they lead to one form, count once. The methods share their sites, so they can agree on a difference that is only the sites' scatter, and the margin is only about one standard error of a difference. Against the RPA at the same structures, 36 barriers of defects with H were on average 12% lower in r²SCAN, and 7 to 8% in HSE06 and DD-PBE0, while HISS's scattered by 12%. For 24 of bare vacancies, the root mean square difference was 5% in HSE06 and DD-PBE0, 10% in r²SCAN and 14% in HISS. Converged again in cells eight times as large, in r²SCAN at the lower cutoff, 61 barriers moved by 0.10 eV (root mean square; 12% of their mean), and most where the defect rearranges the film widely. Nine more had saddles whose filled level lay over r²SCAN's conduction edge or within 0.3 eV of it, and at least four of those ionised. Even with their electrons kept at the defect, the nine fell by 25% on average (17% in HSE06 at those structures), and two by over 75%. We found no measured barrier or rate that is known to be this defect's, so these values are unchecked. Models of films' anneals and transistors' drift that were built on like calculations have missed their tests against measurements."}], "members": [{"member": "In:Ga:Mg = 1:1:1, in cells of 154 atoms, cooled at 30 K/ps", "note": "Over 21 of 24 sites, with a standard error of about 0.07.", "r²SCAN": 0.6, "HSE06": 0.62, "DD-PBE0": 0.63, "HISS": 0.66, "HSE06, relaxed": 0.61}, {"member": "In:Ga:Zn = 1:1:1, in cells of 168 atoms, cooled at 10 K/ps", "note": "Over 58 of 64 sites, with a standard error of about 0.04.", "r²SCAN": 0.58, "HSE06": 0.61, "DD-PBE0": 0.63, "HISS": 0.67, "HSE06, relaxed": 0.61}, {"member": "In:Ga:Sn = 1:1:1, in cells of 152 atoms, cooled at 30 K/ps", "note": "Over 10 of 12 sites, with a standard error of about 0.10.", "r²SCAN": 0.72, "HSE06": 0.75, "DD-PBE0": 0.75, "HISS": 0.79, "HSE06, relaxed": 0.75}], "agreement": {"margin": 0.14, "all methods": {"on_each_member's_sign": {"agree": 3, "disagree": 0}, "on_each_pair's_order": {"agree": 0, "disagree": 0, "too_close_to_tell": 3}}, "HSE06 against r²SCAN": {"on_each_member's_sign": {"agree": 3, "disagree": 0}, "on_each_pair's_order": {"agree": 0, "disagree": 0, "too_close_to_tell": 3}, "mean_difference": 0.0267, "mean_absolute_difference_as_percent_of_the_mean_size": 4.2, "mean_absolute_difference_in_changes_between_members_as_percent_of_their_mean_size": null}, "DD-PBE0 against r²SCAN": {"on_each_member's_sign": {"agree": 3, "disagree": 0}, "on_each_pair's_order": {"agree": 0, "disagree": 0, "too_close_to_tell": 3}, "mean_difference": 0.0367, "mean_absolute_difference_as_percent_of_the_mean_size": 5.8, "mean_absolute_difference_in_changes_between_members_as_percent_of_their_mean_size": null}, "HISS against r²SCAN": {"on_each_member's_sign": {"agree": 3, "disagree": 0}, "on_each_pair's_order": {"agree": 0, "disagree": 0, "too_close_to_tell": 3}, "mean_difference": 0.0733, "mean_absolute_difference_as_percent_of_the_mean_size": 11.6, "mean_absolute_difference_in_changes_between_members_as_percent_of_their_mean_size": null}, "HSE06, relaxed against r²SCAN": {"on_each_member's_sign": {"agree": 3, "disagree": 0}, "on_each_pair's_order": {"agree": 0, "disagree": 0, "too_close_to_tell": 3}, "mean_difference": 0.0233, "mean_absolute_difference_as_percent_of_the_mean_size": 3.7, "mean_absolute_difference_in_changes_between_members_as_percent_of_their_mean_size": null}}}, {"quantity": "the mean over sites of log10 of the rate per second of the lowest hop found at charge +2 (the vacancy moves), at 400 °C", "methods_and_checks": [{"for": ["In:Ga:Mg = 1:1:1, in cells of 154 atoms, cooled at 30 K/ps", "In:Ga:Sn = 1:1:1, in cells of 152 atoms, cooled at 30 K/ps"], "about": "Plane-wave PAW DFT, in periodic amorphous cells of 52 to 72 metal atoms that a learned potential quenched and r²SCAN relaxed. r²SCAN found the structures, and the hybrids are single points there. DD-PBE0 has 1/ε∞ of exact exchange, and HISS is a double range-separated hybrid. \"HSE06, relaxed\" is no single point, but has each structure converged again in HSE06. At each charge DFT relaxed starting structures about the site, and for a full shell that stayed there a learned potential proposed more. The lowest form at the site was taken, which needn't be the lowest in the cell. Where hops were searched, it then settled, step by step, into any lower minimum that it reaches with its electrons kept, either over less than 0.2 eV or, if that minimum is no hop away, by a way no higher than its lowest hop. Values are for the settled form unless they say otherwise. A vacancy lies at that O site of the perfect film which is left over when all O are matched to those by the least movement, so it can move while trapped electrons stay on some of the same metals. An ionised one often settles at another site, and its main level then includes that move. Annealing, which wasn't done, would let an ionised one find lower sites and the glass close up further about it, and so raise its levels. Where no other start held two electrons, some moved metals or an O by 1 to 3 Å to make room for them, and how fast such a form arises is unknown. A hop moves an O or H by over 1.5 Å to another site, or changes what an H is bonded to. It keeps any trapped electrons at every minimum and saddle on its way, and in r²SCAN has a barrier back of at least 0.15 eV. Its barrier is r²SCAN's highest saddle over the start, with no zero-point energy or correction for images. Where it has several, those within 0.1 eV of that one were tested too, and some lower ones, as where its prefactor is large. Its rate adds the waiting time over any of them that lengthens the wait by a quarter or more in some method. An untested one may still be the slowest. A rate is along that one way, and counts no time in any minimum but the start. A hop's end may fall further. A single hop may be undone, so these aren't the activation energies of diffusion. A hop is a site's lowest of its sort in r²SCAN, even where the defect would sooner ionise. A site has no value where none of that sort was converged, and may have none where its search suggests a lower one, so those that have one needn't be typical. Nor has it one in a method in which the hop is shallow, with a filled level at its start or a counted saddle over the conduction edge or within 0.3 eV of it. Rates are from harmonic transition-state theory with quantum modes and no thermal expansion, times Skodje and Truhlar's tunnelling factor for a parabolic barrier. A prefactor is one saddle's rate divided by exp(−barrier/kT), so it includes the zero-point energy, which the barrier leaves out. Every method's rate has r²SCAN's prefactor, in which any other mode within 15 cm⁻¹ of zero counts as 15. Two sites of a cell that give the same values, as where they lead to one form, count once. The methods share their sites, so they can agree on a difference that is only the sites' scatter, and the margin is only about one standard error of a difference. A random sample of defects was repeated, across some tens of amorphous oxides of In or Sn with various other cations. Against the RPA at the same structures, 227 barriers differed by 14% of their mean in r²SCAN, 8% in HSE06, 7% in DD-PBE0 and 18% in HISS (root mean squares). On average r²SCAN's were 7% lower, and HISS's 7% higher. The following tests are of the same methods in amorphous In–Ga–Zn oxides, and not in this film. Converged again in cells eight times as large, in r²SCAN at the lower cutoff, 61 barriers moved by 0.10 eV (root mean square; 12% of their mean), and most where the defect rearranges the film widely. Nine more had saddles whose filled level lay over r²SCAN's conduction edge or within 0.3 eV of it, and at least four of those ionised. Even with their electrons kept at the defect, the nine fell by 25% on average (17% in HSE06 at those structures), and two by over 75%. Nothing that this method gives for defects in this film has been checked against measurements. Against six measured amorphous oxides with Sn or Mg, HSE06's gaps were on average 31% too narrow, and HISS's and DD-PBE0's 12 and 15% off (root mean squares). What follows is of the same method in oxides of In, Ga and Zn alone. We found no measured barrier or rate that is known to be this defect's, so these values are unchecked. Models of films' anneals and transistors' drift that were built on like calculations have missed their tests against measurements."}, {"for": ["In:Ga:Zn = 1:1:1, in cells of 168 atoms, cooled at 10 K/ps"], "about": "Plane-wave PAW DFT, in periodic amorphous cells of about 72 metal atoms that a learned potential quenched and r²SCAN relaxed. r²SCAN found the structures, and the hybrids are single points there. DD-PBE0 has 1/ε∞ of exact exchange, and HISS is a double range-separated hybrid. \"HSE06, relaxed\" is no single point, but has each structure converged again in HSE06. At each charge DFT relaxed starting structures about the site, and for a full shell that stayed there a learned potential proposed more. The lowest form at the site was taken, which needn't be the lowest in the cell. Where hops were searched, it then settled, step by step, into any lower minimum that it reaches with its electrons kept, either over less than 0.2 eV or, if that minimum is no hop away, by a way no higher than its lowest hop. Values are for the settled form unless they say otherwise. A vacancy lies at that O site of the perfect film which is left over when all O are matched to those by the least movement, so it can move while trapped electrons stay on some of the same metals. An ionised one often settles at another site, and its main level then includes that move. Annealing, which wasn't done, would let an ionised one find lower sites and the glass close up further about it, and so raise its levels. A hop moves an O or H by over 1.5 Å to another site, or changes what an H is bonded to. It keeps any trapped electrons at every minimum and saddle on its way, and in r²SCAN has a barrier back of at least 0.15 eV. Its barrier is r²SCAN's highest saddle over the start, with no zero-point energy or correction for images. Where it has several, those within 0.1 eV of that one were tested too, and some lower ones, as where its prefactor is large. Its rate adds the waiting time over any of them that lengthens the wait by a quarter or more in some method. An untested one may still be the slowest. A rate is along that one way, and counts no time in any minimum but the start. A hop's end may fall further. A single hop may be undone, so these aren't the activation energies of diffusion. A hop is a site's lowest of its sort in r²SCAN, even where the defect would sooner ionise. A site has no value where none of that sort was converged, and may have none where its search suggests a lower one, so those that have one needn't be typical. Nor has it one in a method in which the hop is shallow, with a filled level at its start or a counted saddle over the conduction edge or within 0.3 eV of it. Rates are from harmonic transition-state theory with quantum modes and no thermal expansion, times Skodje and Truhlar's tunnelling factor for a parabolic barrier. A prefactor is one saddle's rate divided by exp(−barrier/kT), so it includes the zero-point energy, which the barrier leaves out. Every method's rate has r²SCAN's prefactor, in which any other mode within 15 cm⁻¹ of zero counts as 15. Two sites of a cell that give the same values, as where they lead to one form, count once. The methods share their sites, so they can agree on a difference that is only the sites' scatter, and the margin is only about one standard error of a difference. Against the RPA at the same structures, 36 barriers of defects with H were on average 12% lower in r²SCAN, and 7 to 8% in HSE06 and DD-PBE0, while HISS's scattered by 12%. For 24 of bare vacancies, the root mean square difference was 5% in HSE06 and DD-PBE0, 10% in r²SCAN and 14% in HISS. Converged again in cells eight times as large, in r²SCAN at the lower cutoff, 61 barriers moved by 0.10 eV (root mean square; 12% of their mean), and most where the defect rearranges the film widely. Nine more had saddles whose filled level lay over r²SCAN's conduction edge or within 0.3 eV of it, and at least four of those ionised. Even with their electrons kept at the defect, the nine fell by 25% on average (17% in HSE06 at those structures), and two by over 75%. We found no measured barrier or rate that is known to be this defect's, so these values are unchecked. Models of films' anneals and transistors' drift that were built on like calculations have missed their tests against measurements."}], "members": [{"member": "In:Ga:Mg = 1:1:1, in cells of 154 atoms, cooled at 30 K/ps", "note": "Over 21 of 24 sites, with a standard error of about 0.54.", "r²SCAN": 8.4, "HSE06": 8.3, "DD-PBE0": 8.2, "HISS": 8.0, "HSE06, relaxed": 8.4}, {"member": "In:Ga:Zn = 1:1:1, in cells of 168 atoms, cooled at 10 K/ps", "note": "Over 58 of 64 sites, with a standard error of about 0.24. At 1 of the 64 sites the hop is too fast for the theory in some method, and the mean takes its formula's rate all the same, up to kT/h.", "r²SCAN": 8.7, "HSE06": 8.5, "DD-PBE0": 8.4, "HISS": 8.0, "HSE06, relaxed": 8.5}, {"member": "In:Ga:Sn = 1:1:1, in cells of 152 atoms, cooled at 30 K/ps", "note": "Over 10 of 12 sites, with a standard error of about 0.66.", "r²SCAN": 7.7, "HSE06": 7.5, "DD-PBE0": 7.5, "HISS": 7.2, "HSE06, relaxed": 7.5}], "agreement": {"margin": 0.93, "all methods": {"on_each_member's_sign": {"agree": 3, "disagree": 0}, "on_each_pair's_order": {"agree": 0, "disagree": 0, "too_close_to_tell": 3}}, "HSE06 against r²SCAN": {"on_each_member's_sign": {"agree": 3, "disagree": 0}, "on_each_pair's_order": {"agree": 1, "disagree": 0, "too_close_to_tell": 2}, "mean_difference": -0.167, "mean_absolute_difference_as_percent_of_the_mean_size": 2.0, "mean_absolute_difference_in_changes_between_members_as_percent_of_their_mean_size": null}, "DD-PBE0 against r²SCAN": {"on_each_member's_sign": {"agree": 3, "disagree": 0}, "on_each_pair's_order": {"agree": 0, "disagree": 0, "too_close_to_tell": 3}, "mean_difference": -0.233, "mean_absolute_difference_as_percent_of_the_mean_size": 2.8, "mean_absolute_difference_in_changes_between_members_as_percent_of_their_mean_size": null}, "HISS against r²SCAN": {"on_each_member's_sign": {"agree": 3, "disagree": 0}, "on_each_pair's_order": {"agree": 0, "disagree": 0, "too_close_to_tell": 3}, "mean_difference": -0.533, "mean_absolute_difference_as_percent_of_the_mean_size": 6.5, "mean_absolute_difference_in_changes_between_members_as_percent_of_their_mean_size": null}, "HSE06, relaxed against r²SCAN": {"on_each_member's_sign": {"agree": 3, "disagree": 0}, "on_each_pair's_order": {"agree": 1, "disagree": 0, "too_close_to_tell": 2}, "mean_difference": -0.133, "mean_absolute_difference_as_percent_of_the_mean_size": 1.6, "mean_absolute_difference_in_changes_between_members_as_percent_of_their_mean_size": null}}}, {"quantity": "the mean over sites of the barrier of the lowest hop found at charge 0 (the vacancy moves), in eV", "methods_and_checks": [{"for": ["In:Ga:Mg = 1:1:1, in cells of 154 atoms, cooled at 30 K/ps", "In:Ga:Sn = 1:1:1, in cells of 152 atoms, cooled at 30 K/ps"], "about": "Plane-wave PAW DFT, in periodic amorphous cells of 52 to 72 metal atoms that a learned potential quenched and r²SCAN relaxed. r²SCAN found the structures, and the hybrids are single points there. DD-PBE0 has 1/ε∞ of exact exchange, and HISS is a double range-separated hybrid. \"HSE06, relaxed\" is no single point, but has each structure converged again in HSE06. At each charge DFT relaxed starting structures about the site, and for a full shell that stayed there a learned potential proposed more. The lowest form at the site was taken, which needn't be the lowest in the cell. Where hops were searched, it then settled, step by step, into any lower minimum that it reaches with its electrons kept, either over less than 0.2 eV or, if that minimum is no hop away, by a way no higher than its lowest hop. Values are for the settled form unless they say otherwise. A vacancy lies at that O site of the perfect film which is left over when all O are matched to those by the least movement, so it can move while trapped electrons stay on some of the same metals. An ionised one often settles at another site, and its main level then includes that move. Annealing, which wasn't done, would let an ionised one find lower sites and the glass close up further about it, and so raise its levels. Where no other start held two electrons, some moved metals or an O by 1 to 3 Å to make room for them, and how fast such a form arises is unknown. A hop moves an O or H by over 1.5 Å to another site, or changes what an H is bonded to. It keeps any trapped electrons at every minimum and saddle on its way, and in r²SCAN has a barrier back of at least 0.15 eV. Its barrier is r²SCAN's highest saddle over the start, with no zero-point energy or correction for images. Where it has several, those within 0.1 eV of that one were tested too, and some lower ones, as where its prefactor is large. Its rate adds the waiting time over any of them that lengthens the wait by a quarter or more in some method. An untested one may still be the slowest. A rate is along that one way, and counts no time in any minimum but the start. A hop's end may fall further. A single hop may be undone, so these aren't the activation energies of diffusion. A hop is a site's lowest of its sort in r²SCAN, even where the defect would sooner ionise. A site has no value where none of that sort was converged, and may have none where its search suggests a lower one, so those that have one needn't be typical. Nor has it one in a method in which the hop is shallow, with a filled level at its start or a counted saddle over the conduction edge or within 0.3 eV of it. Two sites of a cell that give the same values, as where they lead to one form, count once. The methods share their sites, so they can agree on a difference that is only the sites' scatter, and the margin is only about one standard error of a difference. A random sample of defects was repeated, across some tens of amorphous oxides of In or Sn with various other cations. Against the RPA at the same structures, 227 barriers differed by 14% of their mean in r²SCAN, 8% in HSE06, 7% in DD-PBE0 and 18% in HISS (root mean squares). On average r²SCAN's were 7% lower, and HISS's 7% higher. The following tests are of the same methods in amorphous In–Ga–Zn oxides, and not in this film. Converged again in cells eight times as large, in r²SCAN at the lower cutoff, 61 barriers moved by 0.10 eV (root mean square; 12% of their mean), and most where the defect rearranges the film widely. Nine more had saddles whose filled level lay over r²SCAN's conduction edge or within 0.3 eV of it, and at least four of those ionised. Even with their electrons kept at the defect, the nine fell by 25% on average (17% in HSE06 at those structures), and two by over 75%. Nothing that this method gives for defects in this film has been checked against measurements. Against six measured amorphous oxides with Sn or Mg, HSE06's gaps were on average 31% too narrow, and HISS's and DD-PBE0's 12 and 15% off (root mean squares). What follows is of the same method in oxides of In, Ga and Zn alone. We found no measured barrier or rate that is known to be this defect's, so these values are unchecked. Models of films' anneals and transistors' drift that were built on like calculations have missed their tests against measurements."}, {"for": ["In:Ga:Zn = 1:1:1, in cells of 168 atoms, cooled at 10 K/ps"], "about": "Plane-wave PAW DFT, in periodic amorphous cells of about 72 metal atoms that a learned potential quenched and r²SCAN relaxed. r²SCAN found the structures, and the hybrids are single points there. DD-PBE0 has 1/ε∞ of exact exchange, and HISS is a double range-separated hybrid. \"HSE06, relaxed\" is no single point, but has each structure converged again in HSE06. At each charge DFT relaxed starting structures about the site, and for a full shell that stayed there a learned potential proposed more. The lowest form at the site was taken, which needn't be the lowest in the cell. Where hops were searched, it then settled, step by step, into any lower minimum that it reaches with its electrons kept, either over less than 0.2 eV or, if that minimum is no hop away, by a way no higher than its lowest hop. Values are for the settled form unless they say otherwise. A vacancy lies at that O site of the perfect film which is left over when all O are matched to those by the least movement, so it can move while trapped electrons stay on some of the same metals. An ionised one often settles at another site, and its main level then includes that move. Annealing, which wasn't done, would let an ionised one find lower sites and the glass close up further about it, and so raise its levels. A hop moves an O or H by over 1.5 Å to another site, or changes what an H is bonded to. It keeps any trapped electrons at every minimum and saddle on its way, and in r²SCAN has a barrier back of at least 0.15 eV. Its barrier is r²SCAN's highest saddle over the start, with no zero-point energy or correction for images. Where it has several, those within 0.1 eV of that one were tested too, and some lower ones, as where its prefactor is large. Its rate adds the waiting time over any of them that lengthens the wait by a quarter or more in some method. An untested one may still be the slowest. A rate is along that one way, and counts no time in any minimum but the start. A hop's end may fall further. A single hop may be undone, so these aren't the activation energies of diffusion. A hop is a site's lowest of its sort in r²SCAN, even where the defect would sooner ionise. A site has no value where none of that sort was converged, and may have none where its search suggests a lower one, so those that have one needn't be typical. Nor has it one in a method in which the hop is shallow, with a filled level at its start or a counted saddle over the conduction edge or within 0.3 eV of it. Two sites of a cell that give the same values, as where they lead to one form, count once. The methods share their sites, so they can agree on a difference that is only the sites' scatter, and the margin is only about one standard error of a difference. Against the RPA at the same structures, 36 barriers of defects with H were on average 12% lower in r²SCAN, and 7 to 8% in HSE06 and DD-PBE0, while HISS's scattered by 12%. For 24 of bare vacancies, the root mean square difference was 5% in HSE06 and DD-PBE0, 10% in r²SCAN and 14% in HISS. Converged again in cells eight times as large, in r²SCAN at the lower cutoff, 61 barriers moved by 0.10 eV (root mean square; 12% of their mean), and most where the defect rearranges the film widely. Nine more had saddles whose filled level lay over r²SCAN's conduction edge or within 0.3 eV of it, and at least four of those ionised. Even with their electrons kept at the defect, the nine fell by 25% on average (17% in HSE06 at those structures), and two by over 75%. We found no measured barrier or rate that is known to be this defect's, so these values are unchecked. Models of films' anneals and transistors' drift that were built on like calculations have missed their tests against measurements."}], "members": [{"member": "In:Ga:Mg = 1:1:1, in cells of 154 atoms, cooled at 30 K/ps", "note": "Over 16 of 24 sites, with a standard error of about 0.11. In r²SCAN the defect would probably ionise first at 14 of them, and the hop is shallow at 10 of them, where a larger cell would probably lower its barrier.", "DD-PBE0": 1.89, "HISS": 2.1}, {"member": "In:Ga:Zn = 1:1:1, in cells of 168 atoms, cooled at 10 K/ps", "note": "Over 44 of 64 sites, with a standard error of about 0.10. In r²SCAN the defect would probably ionise first at 38 of them, and the hop is shallow at 34 of them, where a larger cell would probably lower its barrier.", "DD-PBE0": 1.75}, {"member": "In:Ga:Sn = 1:1:1, in cells of 152 atoms, cooled at 30 K/ps", "note": "Over 6 of 12 sites, with a standard error of about 0.18. In r²SCAN the defect would probably ionise first at 5 of them, and the hop is shallow at 5 of them, where a larger cell would probably lower its barrier.", "DD-PBE0": 1.64}]}, {"quantity": "the mean over sites of log10 of the rate per second of the lowest hop found at charge 0 (the vacancy moves), at 400 °C", "methods_and_checks": [{"for": ["In:Ga:Mg = 1:1:1, in cells of 154 atoms, cooled at 30 K/ps", "In:Ga:Sn = 1:1:1, in cells of 152 atoms, cooled at 30 K/ps"], "about": "Plane-wave PAW DFT, in periodic amorphous cells of 52 to 72 metal atoms that a learned potential quenched and r²SCAN relaxed. r²SCAN found the structures, and the hybrids are single points there. DD-PBE0 has 1/ε∞ of exact exchange, and HISS is a double range-separated hybrid. \"HSE06, relaxed\" is no single point, but has each structure converged again in HSE06. At each charge DFT relaxed starting structures about the site, and for a full shell that stayed there a learned potential proposed more. The lowest form at the site was taken, which needn't be the lowest in the cell. Where hops were searched, it then settled, step by step, into any lower minimum that it reaches with its electrons kept, either over less than 0.2 eV or, if that minimum is no hop away, by a way no higher than its lowest hop. Values are for the settled form unless they say otherwise. A vacancy lies at that O site of the perfect film which is left over when all O are matched to those by the least movement, so it can move while trapped electrons stay on some of the same metals. An ionised one often settles at another site, and its main level then includes that move. Annealing, which wasn't done, would let an ionised one find lower sites and the glass close up further about it, and so raise its levels. Where no other start held two electrons, some moved metals or an O by 1 to 3 Å to make room for them, and how fast such a form arises is unknown. A hop moves an O or H by over 1.5 Å to another site, or changes what an H is bonded to. It keeps any trapped electrons at every minimum and saddle on its way, and in r²SCAN has a barrier back of at least 0.15 eV. Its barrier is r²SCAN's highest saddle over the start, with no zero-point energy or correction for images. Where it has several, those within 0.1 eV of that one were tested too, and some lower ones, as where its prefactor is large. Its rate adds the waiting time over any of them that lengthens the wait by a quarter or more in some method. An untested one may still be the slowest. A rate is along that one way, and counts no time in any minimum but the start. A hop's end may fall further. A single hop may be undone, so these aren't the activation energies of diffusion. A hop is a site's lowest of its sort in r²SCAN, even where the defect would sooner ionise. A site has no value where none of that sort was converged, and may have none where its search suggests a lower one, so those that have one needn't be typical. Nor has it one in a method in which the hop is shallow, with a filled level at its start or a counted saddle over the conduction edge or within 0.3 eV of it. Rates are from harmonic transition-state theory with quantum modes and no thermal expansion, times Skodje and Truhlar's tunnelling factor for a parabolic barrier. A prefactor is one saddle's rate divided by exp(−barrier/kT), so it includes the zero-point energy, which the barrier leaves out. Every method's rate has r²SCAN's prefactor, in which any other mode within 15 cm⁻¹ of zero counts as 15. Two sites of a cell that give the same values, as where they lead to one form, count once. The methods share their sites, so they can agree on a difference that is only the sites' scatter, and the margin is only about one standard error of a difference. A random sample of defects was repeated, across some tens of amorphous oxides of In or Sn with various other cations. Against the RPA at the same structures, 227 barriers differed by 14% of their mean in r²SCAN, 8% in HSE06, 7% in DD-PBE0 and 18% in HISS (root mean squares). On average r²SCAN's were 7% lower, and HISS's 7% higher. The following tests are of the same methods in amorphous In–Ga–Zn oxides, and not in this film. Converged again in cells eight times as large, in r²SCAN at the lower cutoff, 61 barriers moved by 0.10 eV (root mean square; 12% of their mean), and most where the defect rearranges the film widely. Nine more had saddles whose filled level lay over r²SCAN's conduction edge or within 0.3 eV of it, and at least four of those ionised. Even with their electrons kept at the defect, the nine fell by 25% on average (17% in HSE06 at those structures), and two by over 75%. Nothing that this method gives for defects in this film has been checked against measurements. Against six measured amorphous oxides with Sn or Mg, HSE06's gaps were on average 31% too narrow, and HISS's and DD-PBE0's 12 and 15% off (root mean squares). What follows is of the same method in oxides of In, Ga and Zn alone. We found no measured barrier or rate that is known to be this defect's, so these values are unchecked. Models of films' anneals and transistors' drift that were built on like calculations have missed their tests against measurements."}, {"for": ["In:Ga:Zn = 1:1:1, in cells of 168 atoms, cooled at 10 K/ps"], "about": "Plane-wave PAW DFT, in periodic amorphous cells of about 72 metal atoms that a learned potential quenched and r²SCAN relaxed. r²SCAN found the structures, and the hybrids are single points there. DD-PBE0 has 1/ε∞ of exact exchange, and HISS is a double range-separated hybrid. \"HSE06, relaxed\" is no single point, but has each structure converged again in HSE06. At each charge DFT relaxed starting structures about the site, and for a full shell that stayed there a learned potential proposed more. The lowest form at the site was taken, which needn't be the lowest in the cell. Where hops were searched, it then settled, step by step, into any lower minimum that it reaches with its electrons kept, either over less than 0.2 eV or, if that minimum is no hop away, by a way no higher than its lowest hop. Values are for the settled form unless they say otherwise. A vacancy lies at that O site of the perfect film which is left over when all O are matched to those by the least movement, so it can move while trapped electrons stay on some of the same metals. An ionised one often settles at another site, and its main level then includes that move. Annealing, which wasn't done, would let an ionised one find lower sites and the glass close up further about it, and so raise its levels. A hop moves an O or H by over 1.5 Å to another site, or changes what an H is bonded to. It keeps any trapped electrons at every minimum and saddle on its way, and in r²SCAN has a barrier back of at least 0.15 eV. Its barrier is r²SCAN's highest saddle over the start, with no zero-point energy or correction for images. Where it has several, those within 0.1 eV of that one were tested too, and some lower ones, as where its prefactor is large. Its rate adds the waiting time over any of them that lengthens the wait by a quarter or more in some method. An untested one may still be the slowest. A rate is along that one way, and counts no time in any minimum but the start. A hop's end may fall further. A single hop may be undone, so these aren't the activation energies of diffusion. A hop is a site's lowest of its sort in r²SCAN, even where the defect would sooner ionise. A site has no value where none of that sort was converged, and may have none where its search suggests a lower one, so those that have one needn't be typical. Nor has it one in a method in which the hop is shallow, with a filled level at its start or a counted saddle over the conduction edge or within 0.3 eV of it. Rates are from harmonic transition-state theory with quantum modes and no thermal expansion, times Skodje and Truhlar's tunnelling factor for a parabolic barrier. A prefactor is one saddle's rate divided by exp(−barrier/kT), so it includes the zero-point energy, which the barrier leaves out. Every method's rate has r²SCAN's prefactor, in which any other mode within 15 cm⁻¹ of zero counts as 15. Two sites of a cell that give the same values, as where they lead to one form, count once. The methods share their sites, so they can agree on a difference that is only the sites' scatter, and the margin is only about one standard error of a difference. Against the RPA at the same structures, 36 barriers of defects with H were on average 12% lower in r²SCAN, and 7 to 8% in HSE06 and DD-PBE0, while HISS's scattered by 12%. For 24 of bare vacancies, the root mean square difference was 5% in HSE06 and DD-PBE0, 10% in r²SCAN and 14% in HISS. Converged again in cells eight times as large, in r²SCAN at the lower cutoff, 61 barriers moved by 0.10 eV (root mean square; 12% of their mean), and most where the defect rearranges the film widely. Nine more had saddles whose filled level lay over r²SCAN's conduction edge or within 0.3 eV of it, and at least four of those ionised. Even with their electrons kept at the defect, the nine fell by 25% on average (17% in HSE06 at those structures), and two by over 75%. We found no measured barrier or rate that is known to be this defect's, so these values are unchecked. Models of films' anneals and transistors' drift that were built on like calculations have missed their tests against measurements."}], "members": [{"member": "In:Ga:Mg = 1:1:1, in cells of 154 atoms, cooled at 30 K/ps", "note": "Over 15 of 24 sites, with a standard error of about 0.79. In r²SCAN the defect would probably ionise first at 13 of them, and the hop is shallow at 9 of them, where a larger cell would probably lower its barrier.", "DD-PBE0": -0.3, "HISS": -1.8}, {"member": "In:Ga:Zn = 1:1:1, in cells of 168 atoms, cooled at 10 K/ps", "note": "Over 44 of 64 sites, with a standard error of about 0.66. In r²SCAN the defect would probably ionise first at 38 of them, and the hop is shallow at 34 of them, where a larger cell would probably lower its barrier.", "DD-PBE0": 0.7}, {"member": "In:Ga:Sn = 1:1:1, in cells of 152 atoms, cooled at 30 K/ps", "note": "Over 6 of 12 sites, with a standard error of about 1.22. In r²SCAN the defect would probably ionise first at 5 of them, and the hop is shallow at 5 of them, where a larger cell would probably lower its barrier.", "DD-PBE0": 2.4}]}]}